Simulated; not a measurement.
{"material": "Ni in Rh at 450 K", "family": "solutes at the grain boundaries of liners, plugs and other chip metals", "design": {"metal": "Rh", "solute": "Ni", "kelvin": 450}, "subject": "A solute's segregation to high-angle grain boundaries of a metal", "method": "The DFT code: r²SCAN with PAW at 420 eV and Gaussian smearing of 0.2 eV, extrapolated to none, with spin where the host is Co, and a starting spin on solutes that may keep one. One solute lies in a crystal of 96 to 128 atoms, or at one of three high-angle boundaries in a periodic bicrystal of 80 to 112. The learned potential PET-OMat (or PET-MAD, for Ti, and for O and F in Co, Mo and W) picks up to four sites at each, and DFT relaxes them. The boundaries' widths, the harmonic vibrations and the thermal expansion come from such a potential. White and Coghlan's isotherm combines the sites. Each energy is corrected, from DFT's stress, for the strain that the cell would release if the grain could swell or the boundary widen. The boundary's stiffness is the potential's.", "check_against_measurements": {"summary": "No usable free energy of one solute was found measured in any of these metals, so the checks are on others. On fourteen pairs in Cu, Ni, Al, Pt and Nb, the change between two solutes was 0.28 eV off, against 0.46 for predicting no change, and on ten in Fe it was 0.55 against 0.35, mostly since P and S were 1.1 and 0.7 eV too strong, with nearly every large change in the right direction. The measured values were about 0.6 of ours, so the error grows with the strength. Four pairs in hcp metals were checked, which is too few for a verdict. Ca and Y in Mg (−0.37 and −0.25 eV) were near the −0.32 and −0.27 that we derived from single boundaries' profiles (Mouhib 2024, whose own value from the peak is about −0.16, and Robson 2016). Co and Cr in Zr were too strong by 1.2 and 0.5 eV, against tracer diffusion's −0.07 and 0 (Corvalán Moya 2007), and the cause is unchecked. In an as-grown Ru film, which needn't be at equilibrium, one impurity that segregates in our calculation wasn't enriched at the boundaries (Wang and co-workers). Nothing checks the deepest site or the added volume, and the clean boundaries' energies, which the reports print, failed a check against hot metals, by threefold in W and Mo.", "properties": {"free energy of segregation to the boundaries": {"bar": "unchecked", "least_change_taken_as_resolved": "0.7 eV"}}, "failed": {"a clean boundary's energy": "an error in a change of 0.60 in the logarithm, against a bar of 0.30 and 0.50 for predicting no change"}}, "limits": "Three ordered boundaries stand for a polycrystal's. The sites fill independently, so solutes neither attract nor repel one another, beyond their own images 5 to 10 Å away. Whether the solute would dissolve or precipitate isn't tested. A site is set aside if the boundary rebuilds around it and stays so without the solute. In the small cell one grain can slide about 1 Å towards a solute. Such sites are kept, and their number is rough. A solute with no preference comes out near −0.05 eV, since the sites that are counted can make several monolayers. The boundaries in Ti, hcp Co and Au include twins or other boundaries of low energy, since some that are more general rebuild in the potential. r²SCAN in the DFT code gives hcp Co a fault of −75 mJ/m², against a measured 27 (Korner 1983), and magnetises Pd, which is held nonmagnetic here. The causes are unchecked. A solute with spin starts from one state in each cell, and no lower one is sought. In test cells of non-magnetic metals, of which only Cu's had a grain boundary, other starts lowered none by more than 0.13 eV, except Co in Au (0.7 eV). At the twist boundaries of Ti and hcp Co, the k-mesh lacks some of the cell's symmetry along its long axis, which the DFT code may warn of. The effect wasn't measured.", "values": [{"property": "volume that one dissolved atom adds", "value": -2.646, "unit": "Å³"}, {"property": "free energy of segregation to the boundaries", "value": -0.205, "unit": "eV"}, {"property": "segregation energy at the deepest site that was calculated", "value": -0.256, "unit": "eV"}], "free_energy_of_segregation_eV_by_kelvin": {"400": -0.202, "500": -0.208, "600": -0.215, "700": -0.223, "800": -0.233, "900": -0.243}, "report": "Rh is fcc here, with a = 3.800 Å and a bulk modulus of 282 GPa.\nIn the grain, Ni (in place of one Rh, 12 neighbours at 2.67 Å and the next at 3.79) changes the volume by -2.65 Å³, or -19% of one Rh atom's. The learned potential PET-OMat relaxed that cell, and r²SCAN's forces on it were too small to ask for a further step.\nThe energy to move one Ni from the grain to each site, without vibrations, so that a negative one attracts it. The learned potential PET-OMat picked and first relaxed these sites, and r²SCAN in the DFT code relaxed them further wherever its forces asked for that. A site's number names a place in that clean boundary, and is the same for every solute in this metal. Its count can take in other sites that are nearly alike.\n  Σ5(210) tilt, clean 1.48 J/m² at 0 K:\n    -0.26 eV, counted as 12.4 sites/nm² (in place of one Rh, 0.0 Å from site 1, with like sites only 2.37 Å apart, 10 neighbours at 2.33–2.82 Å and the next at 3.61)\n    -0.12 eV, counted as 18.6 sites/nm² (in place of one Rh, 0.0 Å from site 5, with like sites only 2.66 Å apart, 12 neighbours at 2.55–2.72 Å and the next at 3.74)\n    -0.10 eV, counted as 6.2 sites/nm² (interstitial, 9 neighbours at 2.30–2.64 Å and the next at 3.12)\n    -0.07 eV, counted as 6.2 sites/nm² (in place of one Rh, 0.0 Å from site 4, 12 neighbours at 2.53–2.88 Å and the next at 3.78)\n  Σ9(221) tilt, clean 1.19 J/m² at 0 K:\n    -0.15 eV, counted as 9.2 sites/nm² (in place of one Rh, 0.0 Å from site 1, with like sites only 2.69 Å apart, 10 neighbours at 2.43–2.68 Å and the next at 3.66)\n    -0.11 eV, counted as 9.2 sites/nm² (in place of one Rh, 0.0 Å from site 5, with like sites only 2.69 Å apart, 12 neighbours at 2.59–2.68 Å and the next at 3.75)\n    -0.11 eV, counted as 9.2 sites/nm² (in place of one Rh, 0.1 Å from site 2, with like sites only 2.69 Å apart, 10 neighbours at 2.45–2.71 Å and the next at 3.39)\n  Σ5(100) twist, clean 1.22 J/m² at 0 K:\n    -0.16 eV, counted as 22.2 sites/nm² (in place of one Rh, 0.0 Å from site 1, with like sites only 2.46 Å apart, 10 neighbours at 2.42–2.75 Å and the next at 3.49)\n    +0.00 eV, counted as 24.9 sites/nm² (in place of one Rh, 0.0 Å from site 4, 12 neighbours at 2.66–2.67 Å and the next at 3.80)\n    +0.07 eV, counted as 5.5 sites/nm² (in place of one Rh, 0.0 Å from site 2, 12 neighbours at 2.70–2.80 Å and the next at 3.79)\nTo the three boundaries together, at 450 K and a quarter of a monolayer, the free energy of segregation is -0.20 eV. It would be -0.20 without the vibrations and thermal expansion, which are the learned potential's, on the structures that it relaxed.", "cells": [{"cell": "clean grain", "k_mesh": [6, 6, 6], "energy_eV": -692849.3279165209, "stress_GPa": [[-0.2297, 0.0, -0.0], [0.0, -0.2297, 0.0], [-0.0, 0.0, -0.2297]], "total_site_moment_bohr_magnetons": 0.0, "start_made_by": "the ideal lattice", "start_angstrom": {"symbols": ["Rh", "Rh", "Rh", "Rh", "Rh", "Rh", "Rh", "Rh", "Rh", "Rh", "Rh", "Rh", "Rh", "Rh", "Rh", "Rh", "Rh", "Rh", "Rh", "Rh", "Rh", "Rh", "Rh", "Rh", "Rh", "Rh", "Rh", "Rh", "Rh", "Rh", "Rh", "Rh", "Rh", "Rh", "Rh", "Rh", "Rh", "Rh", "Rh", "Rh", "Rh", "Rh", "Rh", "Rh", "Rh", "Rh", "Rh", "Rh", "Rh", "Rh", "Rh", "Rh", "Rh", "Rh", "Rh", "Rh", "Rh", "Rh", "Rh", "Rh", "Rh", "Rh", "Rh", "Rh", "Rh", "Rh", "Rh", "Rh", "Rh", "Rh", "Rh", "Rh", "Rh", "Rh", "Rh", "Rh", "Rh", "Rh", "Rh", "Rh", "Rh", "Rh", "Rh", "Rh", "Rh", "Rh", "Rh", "Rh", "Rh", "Rh", "Rh", "Rh", "Rh", "Rh", "Rh", "Rh", "Rh", "Rh", "Rh", "Rh", "Rh", "Rh", "Rh", "Rh", "Rh", "Rh", "Rh", "Rh"], "cell": [[11.3991, 0.0, 0.0], [0.0, 11.3991, 0.0], [0.0, 0.0, 11.3991]], "positions": [[0.0, 0.0, 0.0], [0.0, 1.89985, 1.89985], [1.89985, 0.0, 1.89985], [1.89985, 1.89985, 0.0], [0.0, 0.0, 3.7997], [0.0, 1.89985, 5.69955], [1.89985, 0.0, 5.69955], [1.89985, 1.89985, 3.7997], [0.0, 0.0, 7.5994], [0.0, 1.89985, 9.49925], [1.89985, 0.0, 9.49925], [1.89985, 1.89985, 7.5994], [0.0, 3.7997, 0.0], [0.0, 5.69955, 1.89985], [1.89985, 3.7997, 1.89985], [1.89985, 5.69955, 0.0], [0.0, 3.7997, 3.7997], [0.0, 5.69955, 5.69955], [1.89985, 3.7997, 5.69955], [1.89985, 5.69955, 3.7997], [0.0, 3.7997, 7.5994], [0.0, 5.69955, 9.49925], [1.89985, 3.7997, 9.49925], [1.89985, 5.69955, 7.5994], [0.0, 7.5994, 0.0], [0.0, 9.49925, 1.89985], [1.89985, 7.5994, 1.89985], [1.89985, 9.49925, 0.0], [0.0, 7.5994, 3.7997], [0.0, 9.49925, 5.69955], [1.89985, 7.5994, 5.69955], [1.89985, 9.49925, 3.7997], [0.0, 7.5994, 7.5994], [0.0, 9.49925, 9.49925], [1.89985, 7.5994, 9.49925], [1.89985, 9.49925, 7.5994], [3.7997, 0.0, 0.0], [3.7997, 1.89985, 1.89985], [5.69955, 0.0, 1.89985], [5.69955, 1.89985, 0.0], [3.7997, 0.0, 3.7997], [3.7997, 1.89985, 5.69955], [5.69955, 0.0, 5.69955], [5.69955, 1.89985, 3.7997], [3.7997, 0.0, 7.5994], [3.7997, 1.89985, 9.49925], [5.69955, 0.0, 9.49925], [5.69955, 1.89985, 7.5994], [3.7997, 3.7997, 0.0], [3.7997, 5.69955, 1.89985], [5.69955, 3.7997, 1.89985], [5.69955, 5.69955, 0.0], [3.7997, 3.7997, 3.7997], [3.7997, 5.69955, 5.69955], [5.69955, 3.7997, 5.69955], [5.69955, 5.69955, 3.7997], [3.7997, 3.7997, 7.5994], [3.7997, 5.69955, 9.49925], [5.69955, 3.7997, 9.49925], [5.69955, 5.69955, 7.5994], [3.7997, 7.5994, 0.0], [3.7997, 9.49925, 1.89985], [5.69955, 7.5994, 1.89985], [5.69955, 9.49925, 0.0], [3.7997, 7.5994, 3.7997], [3.7997, 9.49925, 5.69955], [5.69955, 7.5994, 5.69955], [5.69955, 9.49925, 3.7997], [3.7997, 7.5994, 7.5994], [3.7997, 9.49925, 9.49925], [5.69955, 7.5994, 9.49925], [5.69955, 9.49925, 7.5994], [7.5994, 0.0, 0.0], [7.5994, 1.89985, 1.89985], [9.49925, 0.0, 1.89985], [9.49925, 1.89985, 0.0], [7.5994, 0.0, 3.7997], [7.5994, 1.89985, 5.69955], [9.49925, 0.0, 5.69955], [9.49925, 1.89985, 3.7997], [7.5994, 0.0, 7.5994], [7.5994, 1.89985, 9.49925], [9.49925, 0.0, 9.49925], [9.49925, 1.89985, 7.5994], [7.5994, 3.7997, 0.0], [7.5994, 5.69955, 1.89985], [9.49925, 3.7997, 1.89985], [9.49925, 5.69955, 0.0], [7.5994, 3.7997, 3.7997], [7.5994, 5.69955, 5.69955], [9.49925, 3.7997, 5.69955], [9.49925, 5.69955, 3.7997], [7.5994, 3.7997, 7.5994], [7.5994, 5.69955, 9.49925], [9.49925, 3.7997, 9.49925], [9.49925, 5.69955, 7.5994], [7.5994, 7.5994, 0.0], [7.5994, 9.49925, 1.89985], [9.49925, 7.5994, 1.89985], [9.49925, 9.49925, 0.0], [7.5994, 7.5994, 3.7997], [7.5994, 9.49925, 5.69955], [9.49925, 7.5994, 5.69955], [9.49925, 9.49925, 3.7997], [7.5994, 7.5994, 7.5994], [7.5994, 9.49925, 9.49925], [9.49925, 7.5994, 9.49925], [9.49925, 9.49925, 7.5994]]}, "relaxed_by_dft_angstrom": {"symbols": ["Rh", "Rh", "Rh", "Rh", "Rh", "Rh", "Rh", "Rh", "Rh", "Rh", "Rh", "Rh", "Rh", "Rh", "Rh", "Rh", "Rh", "Rh", "Rh", "Rh", "Rh", "Rh", "Rh", "Rh", "Rh", "Rh", "Rh", "Rh", "Rh", "Rh", "Rh", "Rh", "Rh", "Rh", "Rh", "Rh", "Rh", "Rh", "Rh", "Rh", "Rh", "Rh", "Rh", "Rh", "Rh", "Rh", "Rh", "Rh", "Rh", "Rh", "Rh", "Rh", "Rh", "Rh", "Rh", "Rh", "Rh", "Rh", "Rh", "Rh", "Rh", "Rh", "Rh", "Rh", "Rh", "Rh", "Rh", "Rh", "Rh", "Rh", "Rh", "Rh", "Rh", "Rh", "Rh", "Rh", "Rh", "Rh", "Rh", "Rh", "Rh", "Rh", "Rh", "Rh", "Rh", "Rh", "Rh", "Rh", "Rh", "Rh", "Rh", "Rh", "Rh", "Rh", "Rh", "Rh", "Rh", "Rh", "Rh", "Rh", "Rh", "Rh", "Rh", "Rh", "Rh", "Rh", "Rh", "Rh"], "cell": [[11.3991, 0.0, 0.0], [0.0, 11.3991, 0.0], [0.0, 0.0, 11.3991]], "positions": [[-0.0, -0.0, -0.0], [-0.0, 1.89985, 1.89985], [1.89985, -0.0, 1.89985], [1.89985, 1.89985, -0.0], [-0.0, -0.0, 3.7997], [-0.0, 1.89985, 5.69955], [1.89985, -0.0, 5.69955], [1.89985, 1.89985, 3.7997], [-0.0, -0.0, 7.5994], [-0.0, 1.89985, 9.49925], [1.89985, -0.0, 9.49925], [1.89985, 1.89985, 7.5994], [-0.0, 3.7997, -0.0], [-0.0, 5.69955, 1.89985], [1.89985, 3.7997, 1.89985], [1.89985, 5.69955, -0.0], [-0.0, 3.7997, 3.7997], [-0.0, 5.69955, 5.69955], [1.89985, 3.7997, 5.69955], [1.89985, 5.69955, 3.7997], [-0.0, 3.7997, 7.5994], [-0.0, 5.69955, 9.49925], [1.89985, 3.7997, 9.49925], [1.89985, 5.69955, 7.5994], [-0.0, 7.5994, -0.0], [-0.0, 9.49925, 1.89985], [1.89985, 7.5994, 1.89985], [1.89985, 9.49925, -0.0], [-0.0, 7.5994, 3.7997], [-0.0, 9.49925, 5.69955], [1.89985, 7.5994, 5.69955], [1.89985, 9.49925, 3.7997], [-0.0, 7.5994, 7.5994], [-0.0, 9.49925, 9.49925], [1.89985, 7.5994, 9.49925], [1.89985, 9.49925, 7.5994], [3.7997, -0.0, -0.0], [3.7997, 1.89985, 1.89985], [5.69955, -0.0, 1.89985], [5.69955, 1.89985, -0.0], [3.7997, -0.0, 3.7997], [3.7997, 1.89985, 5.69955], [5.69955, -0.0, 5.69955], [5.69955, 1.89985, 3.7997], [3.7997, -0.0, 7.5994], [3.7997, 1.89985, 9.49925], [5.69955, -0.0, 9.49925], [5.69955, 1.89985, 7.5994], [3.7997, 3.7997, -0.0], [3.7997, 5.69955, 1.89985], [5.69955, 3.7997, 1.89985], [5.69955, 5.69955, -0.0], [3.7997, 3.7997, 3.7997], [3.7997, 5.69955, 5.69955], [5.69955, 3.7997, 5.69955], [5.69955, 5.69955, 3.7997], [3.7997, 3.7997, 7.5994], [3.7997, 5.69955, 9.49925], [5.69955, 3.7997, 9.49925], [5.69955, 5.69955, 7.5994], [3.7997, 7.5994, -0.0], [3.7997, 9.49925, 1.89985], [5.69955, 7.5994, 1.89985], [5.69955, 9.49925, -0.0], [3.7997, 7.5994, 3.7997], [3.7997, 9.49925, 5.69955], [5.69955, 7.5994, 5.69955], [5.69955, 9.49925, 3.7997], [3.7997, 7.5994, 7.5994], [3.7997, 9.49925, 9.49925], [5.69955, 7.5994, 9.49925], [5.69955, 9.49925, 7.5994], [7.5994, -0.0, -0.0], [7.5994, 1.89985, 1.89985], [9.49925, -0.0, 1.89985], [9.49925, 1.89985, -0.0], [7.5994, -0.0, 3.7997], [7.5994, 1.89985, 5.69955], [9.49925, -0.0, 5.69955], [9.49925, 1.89985, 3.7997], [7.5994, -0.0, 7.5994], [7.5994, 1.89985, 9.49925], [9.49925, -0.0, 9.49925], [9.49925, 1.89985, 7.5994], [7.5994, 3.7997, -0.0], [7.5994, 5.69955, 1.89985], [9.49925, 3.7997, 1.89985], [9.49925, 5.69955, -0.0], [7.5994, 3.7997, 3.7997], [7.5994, 5.69955, 5.69955], [9.49925, 3.7997, 5.69955], [9.49925, 5.69955, 3.7997], [7.5994, 3.7997, 7.5994], [7.5994, 5.69955, 9.49925], [9.49925, 3.7997, 9.49925], [9.49925, 5.69955, 7.5994], [7.5994, 7.5994, -0.0], [7.5994, 9.49925, 1.89985], [9.49925, 7.5994, 1.89985], [9.49925, 9.49925, -0.0], [7.5994, 7.5994, 3.7997], [7.5994, 9.49925, 5.69955], [9.49925, 7.5994, 5.69955], [9.49925, 9.49925, 3.7997], [7.5994, 7.5994, 7.5994], [7.5994, 9.49925, 9.49925], [9.49925, 7.5994, 9.49925], [9.49925, 9.49925, 7.5994]]}}, {"cell": "grain with one Ni", "site": "in place of one Rh, 12 neighbours at 2.67 Å and the next at 3.79", "energy_from_the_grain_eV": 0.0, "k_mesh": [6, 6, 6], "energy_eV": -692279.0569079466, "stress_GPa": [[0.2742, 0.0, -0.0], [0.0, 0.2742, -0.0], [-0.0, -0.0, 0.2742]], "total_site_moment_bohr_magnetons": 0.0, "start_made_by": "relaxation in the learned potential PET-OMat", "start_angstrom": {"symbols": ["Ni", "Rh", "Rh", "Rh", "Rh", "Rh", "Rh", "Rh", "Rh", "Rh", "Rh", "Rh", "Rh", "Rh", "Rh", "Rh", "Rh", "Rh", "Rh", "Rh", "Rh", "Rh", "Rh", "Rh", "Rh", "Rh", "Rh", "Rh", "Rh", "Rh", "Rh", "Rh", "Rh", "Rh", "Rh", "Rh", "Rh", "Rh", "Rh", "Rh", "Rh", "Rh", "Rh", "Rh", "Rh", "Rh", "Rh", "Rh", "Rh", "Rh", "Rh", "Rh", "Rh", "Rh", "Rh", "Rh", "Rh", "Rh", "Rh", "Rh", "Rh", "Rh", "Rh", "Rh", "Rh", "Rh", "Rh", "Rh", "Rh", "Rh", "Rh", "Rh", "Rh", "Rh", "Rh", "Rh", "Rh", "Rh", "Rh", "Rh", "Rh", "Rh", "Rh", "Rh", "Rh", "Rh", "Rh", "Rh", "Rh", "Rh", "Rh", "Rh", "Rh", "Rh", "Rh", "Rh", "Rh", "Rh", "Rh", "Rh", "Rh", "Rh", "Rh", "Rh", "Rh", "Rh", "Rh", "Rh"], "cell": [[11.3991, 0.0, 0.0], [0.0, 11.3991, 0.0], [0.0, 0.0, 11.3991]], "positions": [[0.001142, 0.002503, 0.005775], [0.001142, 1.890157, 1.893429], [1.888795, 0.002503, 1.893429], [1.888795, 1.890157, 0.005775], [0.001142, 0.002503, 3.800606], [0.001142, 1.901557, 5.705325], [1.900196, 0.002503, 5.705325], [1.900325, 1.901687, 3.803035], [0.001142, 0.002503, 7.610044], [0.001142, 1.890157, 9.517222], [1.888795, 0.002503, 9.517222], [1.900325, 1.901687, 7.607615], [0.001142, 3.797334, 0.005775], [0.001142, 5.702053, 1.904829], [1.900325, 3.799764, 1.904959], [1.900196, 5.702053, 0.005775], [0.001142, 3.79652, 3.799792], [0.001142, 5.702053, 5.705325], [1.900744, 3.802612, 5.705325], [1.900744, 5.702053, 3.805884], [0.001142, 3.79652, 7.610858], [0.001142, 5.702053, 9.505821], [1.900325, 3.799764, 9.505692], [1.900744, 5.702053, 7.604766], [0.001142, 7.606772, 0.005775], [0.001142, 9.51395, 1.893429], [1.900325, 7.604343, 1.904959], [1.888795, 9.51395, 0.005775], [0.001142, 7.607586, 3.799792], [0.001142, 9.502549, 5.705325], [1.900744, 7.601494, 5.705325], [1.900325, 9.50242, 3.803035], [0.001142, 7.607586, 7.610858], [0.001142, 9.51395, 9.517222], [1.900325, 7.604343, 9.505692], [1.900325, 9.50242, 7.607615], [3.795972, 0.002503, 0.005775], [3.798402, 1.901687, 1.904959], [5.700692, 0.002503, 1.904829], [5.700692, 1.901557, 0.005775], [3.795159, 0.002503, 3.799792], [3.801251, 1.902106, 5.705325], [5.700692, 0.002503, 5.705325], [5.700692, 1.902106, 3.805884], [3.795159, 0.002503, 7.610858], [3.798402, 1.901687, 9.505692], [5.700692, 0.002503, 9.505821], [5.700692, 1.902106, 7.604766], [3.795159, 3.79652, 0.005775], [3.801251, 5.702053, 1.905377], [5.700692, 3.802612, 1.905377], [5.700692, 5.702053, 0.005775], [3.800029, 3.801391, 3.804663], [3.801148, 5.702053, 5.705325], [5.700692, 3.802509, 5.705325], [5.700692, 5.702053, 3.805781], [3.800029, 3.801391, 7.605987], [3.801251, 5.702053, 9.505273], [5.700692, 3.802612, 9.505273], [5.700692, 5.702053, 7.604869], [3.795159, 7.607586, 0.005775], [3.798402, 9.50242, 1.904959], [5.700692, 7.601494, 1.905377], [5.700692, 9.502549, 0.005775], [3.800029, 7.602715, 3.804663], [3.801251, 9.502001, 5.705325], [5.700692, 7.601597, 5.705325], [5.700692, 9.502001, 3.805884], [3.800029, 7.602715, 7.605987], [3.798402, 9.50242, 9.505692], [5.700692, 7.601494, 9.505273], [5.700692, 9.502001, 7.604766], [7.605411, 0.002503, 0.005775], [7.602981, 1.901687, 1.904959], [9.512588, 0.002503, 1.893429], [9.512588, 1.890157, 0.005775], [7.606224, 0.002503, 3.799792], [7.600133, 1.902106, 5.705325], [9.501187, 0.002503, 5.705325], [9.501058, 1.901687, 3.803035], [7.606224, 0.002503, 7.610858], [7.602981, 1.901687, 9.505692], [9.512588, 0.002503, 9.517222], [9.501058, 1.901687, 7.607615], [7.606224, 3.79652, 0.005775], [7.600133, 5.702053, 1.905377], [9.501058, 3.799764, 1.904959], [9.501187, 5.702053, 0.005775], [7.601354, 3.801391, 3.804663], [7.600236, 5.702053, 5.705325], [9.500639, 3.802612, 5.705325], [9.500639, 5.702053, 3.805884], [7.601354, 3.801391, 7.605987], [7.600133, 5.702053, 9.505273], [9.501058, 3.799764, 9.505692], [9.500639, 5.702053, 7.604766], [7.606224, 7.607586, 0.005775], [7.602981, 9.50242, 1.904959], [9.501058, 7.604343, 1.904959], [9.512588, 9.51395, 0.005775], [7.601354, 7.602715, 3.804663], [7.600133, 9.502001, 5.705325], [9.500639, 7.601494, 5.705325], [9.501058, 9.50242, 3.803035], [7.601354, 7.602715, 7.605987], [7.602981, 9.50242, 9.505692], [9.501058, 7.604343, 9.505692], [9.501058, 9.50242, 7.607615]]}, "relaxed_by_dft_angstrom": {"symbols": ["Ni", "Rh", "Rh", "Rh", "Rh", "Rh", "Rh", "Rh", "Rh", "Rh", "Rh", "Rh", "Rh", "Rh", "Rh", "Rh", "Rh", "Rh", "Rh", "Rh", "Rh", "Rh", "Rh", "Rh", "Rh", "Rh", "Rh", "Rh", "Rh", "Rh", "Rh", "Rh", "Rh", "Rh", "Rh", "Rh", "Rh", "Rh", "Rh", "Rh", "Rh", "Rh", "Rh", "Rh", "Rh", "Rh", "Rh", "Rh", "Rh", "Rh", "Rh", "Rh", "Rh", "Rh", "Rh", "Rh", "Rh", "Rh", "Rh", "Rh", "Rh", "Rh", "Rh", "Rh", "Rh", "Rh", "Rh", "Rh", "Rh", "Rh", "Rh", "Rh", "Rh", "Rh", "Rh", "Rh", "Rh", "Rh", "Rh", "Rh", "Rh", "Rh", "Rh", "Rh", "Rh", "Rh", "Rh", "Rh", "Rh", "Rh", "Rh", "Rh", "Rh", "Rh", "Rh", "Rh", "Rh", "Rh", "Rh", "Rh", "Rh", "Rh", "Rh", "Rh", "Rh", "Rh", "Rh", "Rh"], "cell": [[11.3991, 0.0, 0.0], [0.0, 11.3991, 0.0], [0.0, 0.0, 11.3991]], "positions": [[0.001142, 0.002503, 0.005775], [0.001142, 1.890157, 1.893429], [1.888795, 0.002503, 1.893429], [1.888795, 1.890157, 0.005775], [0.001142, 0.002503, 3.800606], [0.001142, 1.901557, 5.705325], [1.900196, 0.002503, 5.705325], [1.900325, 1.901687, 3.803035], [0.001142, 0.002503, 7.610044], [0.001142, 1.890157, 9.517222], [1.888795, 0.002503, 9.517222], [1.900325, 1.901687, 7.607615], [0.001142, 3.797334, 0.005775], [0.001142, 5.702053, 1.904829], [1.900325, 3.799764, 1.904959], [1.900196, 5.702053, 0.005775], [0.001142, 3.79652, 3.799792], [0.001142, 5.702053, 5.705325], [1.900744, 3.802612, 5.705325], [1.900744, 5.702053, 3.805884], [0.001142, 3.79652, 7.610858], [0.001142, 5.702053, 9.505821], [1.900325, 3.799764, 9.505692], [1.900744, 5.702053, 7.604766], [0.001142, 7.606772, 0.005775], [0.001142, 9.51395, 1.893429], [1.900325, 7.604343, 1.904959], [1.888795, 9.51395, 0.005775], [0.001142, 7.607586, 3.799792], [0.001142, 9.502549, 5.705325], [1.900744, 7.601494, 5.705325], [1.900325, 9.50242, 3.803035], [0.001142, 7.607586, 7.610858], [0.001142, 9.51395, 9.517222], [1.900325, 7.604343, 9.505692], [1.900325, 9.50242, 7.607615], [3.795973, 0.002503, 0.005775], [3.798402, 1.901687, 1.904959], [5.700692, 0.002503, 1.904829], [5.700692, 1.901557, 0.005775], [3.795159, 0.002503, 3.799792], [3.801251, 1.902106, 5.705325], [5.700692, 0.002503, 5.705325], [5.700692, 1.902106, 3.805884], [3.795159, 0.002503, 7.610858], [3.798402, 1.901687, 9.505692], [5.700692, 0.002503, 9.505821], [5.700692, 1.902106, 7.604766], [3.795159, 3.79652, 0.005775], [3.801251, 5.702053, 1.905377], [5.700692, 3.802612, 1.905377], [5.700692, 5.702053, 0.005775], [3.80003, 3.801391, 3.804663], [3.801148, 5.702053, 5.705325], [5.700692, 3.802509, 5.705325], [5.700692, 5.702053, 3.805781], [3.80003, 3.801391, 7.605987], [3.801251, 5.702053, 9.505273], [5.700692, 3.802612, 9.505273], [5.700692, 5.702053, 7.604869], [3.795159, 7.607586, 0.005775], [3.798402, 9.50242, 1.904959], [5.700692, 7.601494, 1.905377], [5.700692, 9.502549, 0.005775], [3.80003, 7.602715, 3.804663], [3.801251, 9.502001, 5.705325], [5.700692, 7.601597, 5.705325], [5.700692, 9.502001, 3.805884], [3.80003, 7.602715, 7.605987], [3.798402, 9.50242, 9.505692], [5.700692, 7.601494, 9.505273], [5.700692, 9.502001, 7.604766], [7.605411, 0.002503, 0.005775], [7.602981, 1.901687, 1.904959], [9.512588, 0.002503, 1.893429], [9.512588, 1.890157, 0.005775], [7.606225, 0.002503, 3.799792], [7.600133, 1.902106, 5.705325], [9.501188, 0.002503, 5.705325], [9.501058, 1.901687, 3.803035], [7.606225, 0.002503, 7.610858], [7.602981, 1.901687, 9.505692], [9.512588, 0.002503, 9.517222], [9.501058, 1.901687, 7.607615], [7.606225, 3.79652, 0.005775], [7.600133, 5.702053, 1.905377], [9.501058, 3.799764, 1.904959], [9.501188, 5.702053, 0.005775], [7.601354, 3.801391, 3.804663], [7.600236, 5.702053, 5.705325], [9.500639, 3.802612, 5.705325], [9.500639, 5.702053, 3.805884], [7.601354, 3.801391, 7.605987], [7.600133, 5.702053, 9.505273], [9.501058, 3.799764, 9.505692], [9.500639, 5.702053, 7.604766], [7.606225, 7.607586, 0.005775], [7.602981, 9.50242, 1.904959], [9.501058, 7.604343, 1.904959], [9.512588, 9.51395, 0.005775], [7.601354, 7.602715, 3.804663], [7.600133, 9.502001, 5.705325], [9.500639, 7.601494, 5.705325], [9.501058, 9.50242, 3.803035], [7.601354, 7.602715, 7.605987], [7.602981, 9.50242, 9.505692], [9.501058, 7.604343, 9.505692], [9.501058, 9.50242, 7.607615]]}}, {"cell": "clean Σ5(210) tilt boundary", "k_mesh": [4, 4, 2], "energy_eV": -564531.9694971903, "stress_GPa": [[2.7026, -0.0021, 0.0071], [-0.0021, 3.1722, 0.1587], [0.0071, 0.1587, -0.5658]], "total_site_moment_bohr_magnetons": 0.0, "start_made_by": "relaxation in the learned potential PET-OMat", "start_angstrom": {"symbols": ["Rh", "Rh", "Rh", "Rh", "Rh", "Rh", "Rh", "Rh", "Rh", "Rh", "Rh", "Rh", "Rh", "Rh", "Rh", "Rh", "Rh", "Rh", "Rh", "Rh", "Rh", "Rh", "Rh", "Rh", "Rh", "Rh", "Rh", "Rh", "Rh", "Rh", "Rh", "Rh", "Rh", "Rh", "Rh", "Rh", "Rh", "Rh", "Rh", "Rh", "Rh", "Rh", "Rh", "Rh", "Rh", "Rh", "Rh", "Rh", "Rh", "Rh", "Rh", "Rh", "Rh", "Rh", "Rh", "Rh", "Rh", "Rh", "Rh", "Rh", "Rh", "Rh", "Rh", "Rh", "Rh", "Rh", "Rh", "Rh", "Rh", "Rh", "Rh", "Rh", "Rh", "Rh", "Rh", "Rh", "Rh", "Rh", "Rh", "Rh", "Rh", "Rh", "Rh", "Rh", "Rh", "Rh", "Rh", "Rh"], "cell": [[7.5994, 0.0, 0.0], [0.0, 8.496387, -0.0], [1.89985, 0.849639, 19.427952]], "positions": [[7.596911, 0.836506, 15.005157], [1.896369, 2.531126, 16.192965], [7.596736, 4.255372, 16.850908], [7.596202, 1.684321, 17.705224], [1.896916, 3.423591, 18.623136], [9.496201, 0.852896, 19.439225], [1.896686, 1.680757, 0.827361], [3.796801, 3.420027, 1.745274], [3.796267, 0.848975, 2.59959], [1.897233, 2.573221, 3.257532], [1.896242, 8.516035, 4.44534], [1.897138, 2.530826, 13.818688], [3.796963, 4.25387, 13.189652], [7.596602, 1.695828, 12.287103], [1.897002, 3.428411, 11.379844], [1.896753, 0.853775, 10.612865], [7.596351, 2.552174, 9.725249], [1.896849, 4.250572, 8.837632], [1.896601, 1.675936, 8.070653], [3.7964, 3.408519, 7.163394], [7.59604, 0.850477, 6.260846], [1.896464, 2.573521, 5.631809], [1.897361, 5.0847, 15.005157], [3.796219, 6.77932, 16.192965], [1.897186, 8.503566, 16.850908], [1.896652, 5.932514, 17.705224], [3.796766, 7.671784, 18.623136], [3.796651, 5.10109, 19.439225], [3.796536, 5.928951, 0.827361], [5.696651, 7.668221, 1.745274], [5.696117, 5.097169, 2.59959], [3.797083, 6.821415, 3.257532], [3.796092, 4.267841, 4.44534], [3.796988, 6.77902, 13.818688], [5.696813, 8.502064, 13.189652], [1.897052, 5.944022, 12.287103], [3.796852, 7.676605, 11.379844], [3.796603, 5.101969, 10.612865], [1.896801, 6.800368, 9.725249], [3.796699, 8.498766, 8.837632], [3.796451, 5.92413, 8.070653], [5.69625, 7.656713, 7.163394], [1.89649, 5.098671, 6.260846], [3.796314, 6.821715, 5.631809], [3.797211, 0.836506, 15.005157], [5.696069, 2.531126, 16.192965], [3.797036, 4.255372, 16.850908], [3.796502, 1.684321, 17.705224], [5.696616, 3.423591, 18.623136], [5.696501, 0.852896, 19.439225], [5.696386, 1.680757, 0.827361], [7.596501, 3.420027, 1.745274], [7.595967, 0.848975, 2.59959], [5.696933, 2.573221, 3.257532], [5.695942, 8.516035, 4.44534], [5.696838, 2.530826, 13.818688], [7.596663, 4.25387, 13.189652], [3.796902, 1.695828, 12.287103], [5.696702, 3.428411, 11.379844], [5.696453, 0.853775, 10.612865], [3.796651, 2.552174, 9.725249], [5.696549, 4.250572, 8.837632], [5.696301, 1.675936, 8.070653], [7.5961, 3.408519, 7.163394], [3.79634, 0.850477, 6.260846], [5.696164, 2.573521, 5.631809], [5.697061, 5.0847, 15.005157], [7.595919, 6.77932, 16.192965], [5.696886, 8.503566, 16.850908], [5.696352, 5.932514, 17.705224], [7.596466, 7.671784, 18.623136], [7.596351, 5.10109, 19.439225], [7.596236, 5.928951, 0.827361], [1.896951, 7.668221, 1.745274], [1.896417, 5.097169, 2.59959], [7.596783, 6.821415, 3.257532], [7.595792, 4.267841, 4.44534], [7.596688, 6.77902, 13.818688], [1.897113, 8.502064, 13.189652], [5.696752, 5.944022, 12.287103], [7.596552, 7.676605, 11.379844], [7.596303, 5.101969, 10.612865], [5.696501, 6.800368, 9.725249], [7.596399, 8.498766, 8.837632], [7.596151, 5.92413, 8.070653], [1.89655, 7.656713, 7.163394], [5.69619, 5.098671, 6.260846], [7.596014, 6.821715, 5.631809]]}, "relaxed_by_dft_angstrom": {"symbols": ["Rh", "Rh", "Rh", "Rh", "Rh", "Rh", "Rh", "Rh", "Rh", "Rh", "Rh", "Rh", "Rh", "Rh", "Rh", "Rh", "Rh", "Rh", "Rh", "Rh", "Rh", "Rh", "Rh", "Rh", "Rh", "Rh", "Rh", "Rh", "Rh", "Rh", "Rh", "Rh", "Rh", "Rh", "Rh", "Rh", "Rh", "Rh", "Rh", "Rh", "Rh", "Rh", "Rh", "Rh", "Rh", "Rh", "Rh", "Rh", "Rh", "Rh", "Rh", "Rh", "Rh", "Rh", "Rh", "Rh", "Rh", "Rh", "Rh", "Rh", "Rh", "Rh", "Rh", "Rh", "Rh", "Rh", "Rh", "Rh", "Rh", "Rh", "Rh", "Rh", "Rh", "Rh", "Rh", "Rh", "Rh", "Rh", "Rh", "Rh", "Rh", "Rh", "Rh", "Rh", "Rh", "Rh", "Rh", "Rh"], "cell": [[7.5994, 0.0, 0.0], [0.0, 8.496387, 0.0], [1.89985, 0.849639, 19.427952]], "positions": [[7.595962, 0.841296, 15.005958], [1.896758, 2.525566, 16.189626], [7.596158, 4.248913, 16.848943], [7.596286, 1.689015, 17.716174], [1.896842, 3.413995, 18.619415], [9.496201, 0.852897, 19.439225], [1.896761, 1.690352, 0.831082], [3.796716, 3.415333, 1.734323], [3.796845, 0.855435, 2.601555], [1.896845, 2.578782, 3.260871], [1.89719, 8.511245, 4.444539], [1.896626, 2.529513, 13.820144], [3.796508, 4.249525, 13.188499], [7.596105, 1.703137, 12.272318], [1.896562, 3.425291, 11.381947], [1.896592, 0.853884, 10.609467], [7.596351, 2.552174, 9.725249], [1.89701, 4.250464, 8.84103], [1.89704, 1.679057, 8.068551], [3.796898, 3.40121, 7.178179], [7.596494, 0.854823, 6.261998], [1.896976, 2.574835, 5.630353], [1.896412, 5.08949, 15.005958], [3.796608, 6.773759, 16.189626], [1.896608, 8.497106, 16.848943], [1.896736, 5.937208, 17.716174], [3.796692, 7.662189, 18.619415], [3.796651, 5.10109, 19.439225], [3.796611, 5.938546, 0.831082], [5.696566, 7.663527, 1.734323], [5.696695, 5.103628, 2.601555], [3.796695, 6.826975, 3.260871], [3.79704, 4.263051, 4.444539], [3.796476, 6.777706, 13.820144], [5.696358, 8.497718, 13.188499], [1.896555, 5.951331, 12.272318], [3.796412, 7.673484, 11.381947], [3.796442, 5.102077, 10.609467], [1.896801, 6.800367, 9.725249], [3.79686, 8.498657, 8.84103], [3.79689, 5.92725, 8.068551], [5.696748, 7.649404, 7.178179], [1.896944, 5.103017, 6.261998], [3.796826, 6.823028, 5.630353], [3.796262, 0.841296, 15.005958], [5.696458, 2.525566, 16.189626], [3.796458, 4.248913, 16.848943], [3.796586, 1.689015, 17.716174], [5.696542, 3.413995, 18.619415], [5.696501, 0.852897, 19.439225], [5.696461, 1.690352, 0.831082], [7.596416, 3.415333, 1.734323], [7.596545, 0.855435, 2.601555], [5.696545, 2.578782, 3.260871], [5.69689, 8.511245, 4.444539], [5.696326, 2.529513, 13.820144], [7.596208, 4.249525, 13.188499], [3.796405, 1.703137, 12.272318], [5.696262, 3.425291, 11.381947], [5.696292, 0.853884, 10.609467], [3.796651, 2.552174, 9.725249], [5.69671, 4.250464, 8.84103], [5.69674, 1.679057, 8.068551], [7.596598, 3.40121, 7.178179], [3.796794, 0.854823, 6.261998], [5.696676, 2.574835, 5.630353], [5.696112, 5.08949, 15.005958], [7.596308, 6.773759, 16.189626], [5.696308, 8.497106, 16.848943], [5.696436, 5.937208, 17.716174], [7.596392, 7.662189, 18.619415], [7.596351, 5.10109, 19.439225], [7.596311, 5.938546, 0.831082], [1.896866, 7.663527, 1.734323], [1.896995, 5.103628, 2.601555], [7.596395, 6.826975, 3.260871], [7.59674, 4.263051, 4.444539], [7.596176, 6.777706, 13.820144], [1.896658, 8.497718, 13.188499], [5.696255, 5.951331, 12.272318], [7.596112, 7.673484, 11.381947], [7.596142, 5.102077, 10.609467], [5.696501, 6.800367, 9.725249], [7.59656, 8.498657, 8.84103], [7.59659, 5.92725, 8.068551], [1.897048, 7.649404, 7.178179], [5.696644, 5.103017, 6.261998], [7.596526, 6.823028, 5.630353]]}}, {"cell": "Σ5(210) tilt boundary with one Ni", "site": "in place of one Rh, 0.0 Å from site 1, with like sites only 2.37 Å apart, 10 neighbours at 2.33–2.82 Å and the next at 3.61", "energy_from_the_grain_eV": -0.256, "k_mesh": [4, 4, 2], "energy_eV": -563961.9454196935, "stress_GPa": [[3.2512, -0.002, 0.0042], [-0.002, 3.7458, 0.2059], [0.0042, 0.2059, 0.5718]], "total_site_moment_bohr_magnetons": 0.0, "start_made_by": "relaxation in the learned potential PET-OMat", "start_angstrom": {"symbols": ["Rh", "Rh", "Rh", "Rh", "Rh", "Rh", "Rh", "Rh", "Rh", "Rh", "Rh", "Rh", "Rh", "Rh", "Rh", "Rh", "Rh", "Rh", "Rh", "Rh", "Rh", "Rh", "Rh", "Rh", "Rh", "Rh", "Rh", "Rh", "Rh", "Rh", "Rh", "Rh", "Rh", "Rh", "Rh", "Rh", "Rh", "Rh", "Rh", "Rh", "Rh", "Rh", "Rh", "Rh", "Rh", "Rh", "Rh", "Rh", "Rh", "Rh", "Rh", "Rh", "Rh", "Rh", "Rh", "Rh", "Rh", "Rh", "Rh", "Rh", "Rh", "Rh", "Rh", "Rh", "Rh", "Rh", "Rh", "Rh", "Rh", "Rh", "Rh", "Rh", "Rh", "Rh", "Rh", "Ni", "Rh", "Rh", "Rh", "Rh", "Rh", "Rh", "Rh", "Rh", "Rh", "Rh", "Rh", "Rh"], "cell": [[7.5994, 0.0, 0.0], [0.0, 8.496387, 0.0], [1.89985, 0.849639, 19.427952]], "positions": [[7.595623, 0.846143, 15.013576], [1.897199, 2.555017, 16.200548], [7.597324, 4.276501, 16.866589], [7.592407, 1.715348, 17.738019], [1.897564, 3.440812, 18.63771], [9.496838, 0.880959, 19.465111], [1.900568, 1.719656, 0.852211], [3.79765, 3.451708, 1.756671], [3.797419, 0.878525, 2.618435], [1.897234, 2.610037, 3.269537], [1.881616, 8.492741, 4.448089], [1.89554, 2.51143, 13.826414], [3.795354, 4.23683, 13.194444], [7.596071, 1.688161, 12.275125], [1.894944, 3.408976, 11.385683], [1.896788, 0.83592, 10.610739], [7.595513, 2.534279, 9.724931], [1.895702, 4.232762, 8.838434], [1.897994, 1.657823, 8.068627], [3.796737, 3.380628, 7.178298], [7.596183, 0.82928, 6.251791], [1.89452, 2.547722, 5.630513], [1.89579, 5.096765, 15.017608], [3.795041, 6.805428, 16.199011], [1.897234, 8.525762, 16.870018], [1.89754, 5.967764, 17.740458], [3.793563, 7.688703, 18.640895], [3.796008, 5.134168, 19.457083], [3.797064, 5.966967, 0.847499], [5.708384, 7.687338, 1.767239], [5.707962, 5.140891, 2.621991], [3.797492, 6.859001, 3.262412], [3.796602, 4.264537, 4.454217], [3.796423, 6.759239, 13.824988], [5.695538, 8.485013, 13.193417], [1.895476, 5.936948, 12.2745], [3.795697, 7.655595, 11.382972], [3.79573, 5.084899, 10.611883], [1.895394, 6.783631, 9.720647], [3.796321, 8.474519, 8.832636], [3.7962, 5.906466, 8.068584], [5.705484, 7.628979, 7.158036], [1.891004, 5.083429, 6.252673], [3.796001, 6.79034, 5.629232], [3.795378, 0.84618, 15.014083], [5.697075, 2.557164, 16.198301], [3.796619, 4.276598, 16.866399], [3.801971, 1.715308, 17.737798], [5.697064, 3.444231, 18.633691], [5.697143, 0.879233, 19.456876], [5.693975, 1.719824, 0.852285], [7.597186, 3.442414, 1.754357], [7.597475, 0.87205, 2.616058], [5.697348, 2.610131, 3.269664], [5.711809, 8.492231, 4.447367], [5.696344, 2.511714, 13.825521], [7.596472, 4.237635, 13.191636], [3.795952, 1.688129, 12.276556], [5.69644, 3.408918, 11.384909], [5.694834, 0.83602, 10.610729], [3.795839, 2.533968, 9.726471], [5.696888, 4.232868, 8.838095], [5.694387, 1.657694, 8.06846], [7.59642, 3.382566, 7.17871], [3.796322, 0.832152, 6.25099], [5.698256, 2.547543, 5.6304], [5.695852, 5.095884, 15.009812], [7.598882, 6.805152, 16.199223], [5.696988, 8.522479, 16.860926], [5.697106, 5.967337, 17.732338], [7.600688, 7.68881, 18.640663], [7.598485, 5.134004, 19.456911], [7.59685, 5.978036, 0.870603], [1.885788, 7.686724, 1.768373], [1.88701, 5.140632, 2.622514], [7.595261, 6.842463, 3.224371], [7.59637, 4.283716, 4.443152], [7.595248, 6.759665, 13.825068], [1.896543, 8.484791, 13.193944], [5.696908, 5.936487, 12.274135], [7.59532, 7.655812, 11.383327], [7.59569, 5.087589, 10.598874], [5.696257, 6.783638, 9.720373], [7.595881, 8.478112, 8.836368], [7.595999, 5.917443, 8.045653], [1.888068, 7.628832, 7.159007], [5.701814, 5.08351, 6.252465], [7.596505, 6.804107, 5.560061]]}, "relaxed_by_dft_angstrom": {"symbols": ["Rh", "Rh", "Rh", "Rh", "Rh", "Rh", "Rh", "Rh", "Rh", "Rh", "Rh", "Rh", "Rh", "Rh", "Rh", "Rh", "Rh", "Rh", "Rh", "Rh", "Rh", "Rh", "Rh", "Rh", "Rh", "Rh", "Rh", "Rh", "Rh", "Rh", "Rh", "Rh", "Rh", "Rh", "Rh", "Rh", "Rh", "Rh", "Rh", "Rh", "Rh", "Rh", "Rh", "Rh", "Rh", "Rh", "Rh", "Rh", "Rh", "Rh", "Rh", "Rh", "Rh", "Rh", "Rh", "Rh", "Rh", "Rh", "Rh", "Rh", "Rh", "Rh", "Rh", "Rh", "Rh", "Rh", "Rh", "Rh", "Rh", "Rh", "Rh", "Rh", "Rh", "Rh", "Rh", "Ni", "Rh", "Rh", "Rh", "Rh", "Rh", "Rh", "Rh", "Rh", "Rh", "Rh", "Rh", "Rh"], "cell": [[7.5994, 0.0, 0.0], [0.0, 8.496387, 0.0], [1.89985, 0.849639, 19.427952]], "positions": [[7.597365, 0.846794, 15.013788], [1.89707, 2.554733, 16.202952], [7.596205, 4.276913, 16.867331], [7.59006, 1.714547, 17.738361], [1.89713, 3.443901, 18.638662], [9.49635, 0.881335, 19.465995], [1.899953, 1.719972, 0.852358], [3.796835, 3.455113, 1.756994], [3.797132, 0.876822, 2.622427], [1.898519, 2.611687, 3.270402], [1.881743, 8.495914, 4.449672], [1.895402, 2.512246, 13.827668], [3.795861, 4.236466, 13.193181], [7.596397, 1.686262, 12.278282], [1.895917, 3.408363, 11.383707], [1.897554, 0.834879, 10.610632], [7.595896, 2.534343, 9.725197], [1.895192, 4.232803, 8.835844], [1.899544, 1.656684, 8.06868], [3.796576, 3.38101, 7.174877], [7.59642, 0.831753, 6.252119], [1.89191, 2.546794, 5.630194], [1.895592, 5.095495, 15.015996], [3.795697, 6.805802, 16.199698], [1.897072, 8.526561, 16.871673], [1.897099, 5.966707, 17.736355], [3.792307, 7.690286, 18.643026], [3.794406, 5.133564, 19.457991], [3.796808, 5.967572, 0.847988], [5.712413, 7.688613, 1.772882], [5.706995, 5.14167, 2.622466], [3.796855, 6.859614, 3.262832], [3.797067, 4.26715, 4.452212], [3.796327, 6.759372, 13.825718], [5.69594, 8.484597, 13.193118], [1.895764, 5.935962, 12.276211], [3.796312, 7.654206, 11.382696], [3.795971, 5.084167, 10.611434], [1.895435, 6.782702, 9.717893], [3.796626, 8.473905, 8.830395], [3.79667, 5.905106, 8.068854], [5.708218, 7.629795, 7.155302], [1.892618, 5.082647, 6.248279], [3.796675, 6.789075, 5.630021], [3.794724, 0.846355, 15.013202], [5.696766, 2.556807, 16.198306], [3.796843, 4.276722, 16.866792], [3.803214, 1.714551, 17.738614], [5.696605, 3.446295, 18.634469], [5.696775, 0.877172, 19.460995], [5.693642, 1.720121, 0.852153], [7.59664, 3.44393, 1.756637], [7.596585, 0.869145, 2.616895], [5.695191, 2.611889, 3.270391], [5.712094, 8.496041, 4.450096], [5.696618, 2.512734, 13.826285], [7.596337, 4.237183, 13.18952], [3.795548, 1.68678, 12.279405], [5.696435, 3.408237, 11.38364], [5.694772, 0.834971, 10.611212], [3.796518, 2.533082, 9.726124], [5.69792, 4.233044, 8.835682], [5.693684, 1.656731, 8.068829], [7.596346, 3.383083, 7.178395], [3.796525, 0.829942, 6.247829], [5.701427, 2.546517, 5.630158], [5.69708, 5.096616, 15.009356], [7.597788, 6.806261, 16.200038], [5.69637, 8.521417, 16.860303], [5.696511, 5.970379, 17.734996], [7.601142, 7.690224, 18.643], [7.599042, 5.133607, 19.457943], [7.596497, 5.976903, 0.869767], [1.881417, 7.688568, 1.77285], [1.887022, 5.141571, 2.622489], [7.596579, 6.82796, 3.225195], [7.596699, 4.288329, 4.443452], [7.595514, 6.759641, 13.825405], [1.896595, 8.484437, 13.192982], [5.696499, 5.935788, 12.275361], [7.595797, 7.655075, 11.382598], [7.596029, 5.086171, 10.6004], [5.697294, 6.7826, 9.717897], [7.596211, 8.478935, 8.836411], [7.596211, 5.915967, 8.041195], [1.885099, 7.629656, 7.155475], [5.700643, 5.082478, 6.248291], [7.596301, 6.809617, 5.553615]]}}, {"cell": "Σ5(210) tilt boundary with one Ni", "site": "in place of one Rh, 0.0 Å from site 5, with like sites only 2.66 Å apart, 12 neighbours at 2.55–2.72 Å and the next at 3.74", "energy_from_the_grain_eV": -0.117, "k_mesh": [4, 4, 2], "energy_eV": -563961.8141494172, "stress_GPa": [[3.2301, -0.0009, 0.0054], [-0.0009, 3.7189, 0.1305], [0.0054, 0.1305, 0.1717]], "total_site_moment_bohr_magnetons": 0.0, "start_made_by": "relaxation in the learned potential PET-OMat", "start_angstrom": {"symbols": ["Rh", "Rh", "Rh", "Rh", "Rh", "Rh", "Rh", "Rh", "Rh", "Rh", "Rh", "Rh", "Rh", "Rh", "Rh", "Rh", "Rh", "Rh", "Rh", "Rh", "Rh", "Rh", "Rh", "Rh", "Rh", "Rh", "Rh", "Rh", "Rh", "Rh", "Rh", "Rh", "Rh", "Rh", "Rh", "Rh", "Rh", "Rh", "Rh", "Rh", "Rh", "Rh", "Rh", "Rh", "Rh", "Rh", "Rh", "Rh", "Rh", "Rh", "Ni", "Rh", "Rh", "Rh", "Rh", "Rh", "Rh", "Rh", "Rh", "Rh", "Rh", "Rh", "Rh", "Rh", "Rh", "Rh", "Rh", "Rh", "Rh", "Rh", "Rh", "Rh", "Rh", "Rh", "Rh", "Rh", "Rh", "Rh", "Rh", "Rh", "Rh", "Rh", "Rh", "Rh", "Rh", "Rh", "Rh", "Rh"], "cell": [[7.5994, 0.0, 0.0], [0.0, 8.496387, 0.0], [1.89985, 0.849639, 19.427952]], "positions": [[7.595538, 0.845432, 15.03121], [1.89312, 2.499134, 16.204009], [7.59781, 4.230773, 16.867051], [7.598048, 1.674373, 17.752489], [1.886279, 3.388721, 18.637949], [9.488596, 0.841053, 19.452287], [1.898485, 1.665584, 0.832136], [3.804821, 3.383061, 1.732127], [3.809421, 0.842352, 2.590956], [1.898612, 2.554315, 3.262738], [1.896954, 8.521276, 4.436929], [1.895286, 2.55534, 13.830371], [3.795006, 4.26991, 13.195936], [7.594817, 1.72385, 12.279759], [1.894908, 3.447577, 11.386363], [1.89491, 0.877717, 10.614097], [7.593844, 2.574132, 9.728474], [1.895471, 4.273169, 8.844576], [1.895443, 1.702413, 8.068819], [3.797494, 3.422237, 7.177563], [7.596151, 0.875383, 6.260507], [1.895458, 2.601507, 5.632137], [1.900743, 5.08547, 15.029626], [3.798467, 6.750404, 16.198337], [1.896024, 8.481747, 16.859695], [1.901796, 5.921514, 17.729854], [3.798384, 7.646175, 18.630346], [3.798537, 5.076952, 19.447844], [3.800258, 5.915812, 0.837178], [5.698254, 7.653613, 1.734529], [5.698457, 5.079609, 2.606628], [3.796894, 6.801909, 3.262025], [3.793229, 4.266673, 4.461096], [3.794789, 6.803194, 13.828351], [5.695716, 8.518125, 13.196449], [1.895142, 5.972082, 12.279378], [3.7952, 7.696966, 11.386194], [3.794717, 5.125525, 10.614126], [1.895137, 6.823031, 9.730251], [3.796847, 8.52355, 8.843121], [3.795325, 5.951465, 8.069616], [5.695732, 7.670242, 7.180092], [1.895677, 5.124316, 6.267243], [3.793871, 6.850139, 5.631932], [3.795904, 0.842354, 15.022086], [5.703826, 2.499434, 16.20378], [3.79818, 4.22587, 16.868777], [3.79841, 1.668994, 17.722328], [5.710202, 3.388617, 18.637938], [5.707516, 0.841026, 19.451879], [5.697421, 1.666978, 0.821878], [7.591667, 3.382932, 1.732051], [7.587283, 0.842314, 2.591436], [5.698322, 2.52209, 3.228659], [5.696313, 8.513015, 4.445235], [5.694369, 2.555409, 13.830067], [7.594992, 4.269994, 13.198956], [3.795493, 1.723868, 12.279133], [5.69489, 3.447802, 11.386073], [5.694904, 0.878337, 10.611719], [3.795742, 2.574242, 9.728258], [5.695191, 4.274068, 8.84385], [5.695166, 1.707329, 8.05622], [7.593939, 3.422201, 7.177731], [3.79476, 0.875412, 6.260599], [5.695225, 2.606143, 5.612861], [5.69112, 5.085115, 15.029763], [7.598179, 6.747908, 16.200291], [5.700364, 8.48171, 16.859491], [5.695256, 5.921399, 17.729867], [7.597923, 7.639191, 18.630216], [7.598242, 5.069766, 19.454927], [7.596007, 5.915963, 0.837245], [1.898651, 7.645092, 1.740315], [1.898615, 5.078624, 2.601602], [7.599879, 6.802023, 3.261987], [7.599031, 4.26635, 4.461294], [7.594561, 6.803156, 13.829755], [1.894601, 8.518168, 13.196214], [5.69546, 5.972102, 12.279245], [7.59422, 7.696907, 11.386609], [7.594846, 5.125356, 10.614781], [5.694698, 6.823045, 9.72994], [7.593546, 8.523429, 8.843259], [7.594973, 5.951455, 8.069902], [1.89598, 7.670306, 7.182704], [5.695391, 5.124153, 6.261669], [7.596496, 6.849962, 5.631988]]}, "relaxed_by_dft_angstrom": {"symbols": ["Rh", "Rh", "Rh", "Rh", "Rh", "Rh", "Rh", "Rh", "Rh", "Rh", "Rh", "Rh", "Rh", "Rh", "Rh", "Rh", "Rh", "Rh", "Rh", "Rh", "Rh", "Rh", "Rh", "Rh", "Rh", "Rh", "Rh", "Rh", "Rh", "Rh", "Rh", "Rh", "Rh", "Rh", "Rh", "Rh", "Rh", "Rh", "Rh", "Rh", "Rh", "Rh", "Rh", "Rh", "Rh", "Rh", "Rh", "Rh", "Rh", "Rh", "Ni", "Rh", "Rh", "Rh", "Rh", "Rh", "Rh", "Rh", "Rh", "Rh", "Rh", "Rh", "Rh", "Rh", "Rh", "Rh", "Rh", "Rh", "Rh", "Rh", "Rh", "Rh", "Rh", "Rh", "Rh", "Rh", "Rh", "Rh", "Rh", "Rh", "Rh", "Rh", "Rh", "Rh", "Rh", "Rh", "Rh", "Rh"], "cell": [[7.5994, 0.0, 0.0], [0.0, 8.496387, 0.0], [1.89985, 0.849639, 19.427952]], "positions": [[7.595934, 0.841956, 15.029841], [1.89168, 2.492732, 16.207886], [7.597056, 4.224596, 16.868963], [7.597182, 1.669089, 17.755353], [1.887078, 3.38489, 18.640568], [9.487999, 0.83695, 19.452791], [1.897588, 1.660679, 0.83194], [3.806938, 3.37958, 1.734359], [3.808605, 0.836816, 2.589867], [1.897966, 2.552074, 3.265172], [1.896938, 8.521747, 4.433606], [1.895786, 2.562486, 13.834234], [3.795583, 4.27451, 13.192011], [7.595094, 1.727395, 12.281845], [1.89581, 3.451883, 11.386527], [1.895843, 0.881946, 10.613767], [7.594562, 2.577604, 9.728844], [1.896168, 4.276919, 8.842772], [1.896226, 1.705328, 8.069372], [3.798061, 3.425964, 7.175002], [7.596747, 0.877845, 6.258035], [1.896144, 2.605919, 5.634596], [1.902229, 5.08307, 15.029283], [3.797617, 6.743687, 16.200595], [1.894636, 8.475707, 16.857424], [1.900497, 5.916063, 17.728951], [3.7975, 7.641179, 18.63038], [3.797597, 5.070624, 19.449192], [3.79898, 5.911008, 0.83754], [5.697311, 7.653315, 1.733934], [5.697439, 5.074224, 2.605675], [3.794458, 6.798894, 3.262066], [3.791557, 4.267616, 4.460677], [3.795451, 6.810636, 13.832011], [5.696557, 8.523444, 13.195321], [1.895649, 5.975342, 12.282131], [3.795864, 7.701462, 11.385863], [3.795169, 5.130534, 10.612955], [1.895859, 6.827045, 9.730975], [3.797455, 8.527097, 8.840573], [3.795484, 5.954134, 8.069966], [5.696066, 7.674557, 7.177058], [1.896299, 5.127449, 6.263944], [3.796021, 6.852743, 5.631794], [3.796656, 0.844951, 15.022249], [5.703637, 2.492622, 16.207798], [3.797274, 4.221208, 16.867709], [3.797453, 1.662213, 17.720302], [5.707943, 3.384965, 18.640457], [5.706528, 0.837037, 19.452693], [5.697388, 1.665532, 0.820013], [7.587995, 3.379565, 1.734372], [7.586155, 0.836745, 2.589949], [5.697574, 2.513622, 3.225678], [5.696717, 8.510601, 4.451033], [5.695015, 2.562998, 13.833764], [7.595756, 4.27472, 13.197433], [3.795906, 1.726854, 12.282055], [5.695577, 3.452317, 11.385819], [5.695401, 0.882331, 10.611623], [3.796772, 2.577673, 9.728857], [5.695825, 4.277579, 8.841356], [5.695767, 1.710141, 8.056325], [7.593725, 3.426137, 7.174661], [3.795119, 0.877817, 6.258335], [5.695641, 2.608433, 5.610486], [5.69086, 5.083169, 15.028953], [7.597475, 6.741146, 16.202875], [5.69999, 8.475643, 16.857159], [5.69433, 5.916119, 17.728838], [7.597307, 7.635358, 18.630303], [7.597234, 5.063117, 19.4555], [7.595641, 5.910908, 0.83757], [1.897787, 7.644022, 1.739342], [1.897687, 5.076887, 2.601864], [7.600787, 6.79891, 3.262041], [7.601744, 4.267688, 4.4612], [7.594952, 6.810441, 13.832593], [1.895086, 8.523311, 13.19635], [5.695649, 5.974882, 12.282268], [7.595134, 7.701325, 11.385581], [7.595804, 5.129547, 10.614011], [5.695763, 6.826561, 9.730215], [7.594177, 8.52703, 8.841137], [7.596352, 5.954252, 8.070352], [1.89603, 7.674635, 7.178841], [5.695744, 5.125055, 6.259595], [7.595382, 6.852626, 5.631757]]}}, {"cell": "Σ5(210) tilt boundary with one Ni", "site": "interstitial, 9 neighbours at 2.30–2.64 Å and the next at 3.12", "energy_from_the_grain_eV": -0.097, "k_mesh": [4, 4, 2], "energy_eV": -570376.9944886118, "stress_GPa": [[1.0948, -0.001, 0.0071], [-0.001, 1.8629, 0.1768], [0.0071, 0.1768, -3.3081]], "total_site_moment_bohr_magnetons": 0.0, "start_made_by": "relaxation in the learned potential PET-OMat", "start_angstrom": {"symbols": ["Rh", "Rh", "Rh", "Rh", "Rh", "Rh", "Rh", "Rh", "Rh", "Rh", "Rh", "Rh", "Rh", "Rh", "Rh", "Rh", "Rh", "Rh", "Rh", "Rh", "Rh", "Rh", "Rh", "Rh", "Rh", "Rh", "Rh", "Rh", "Rh", "Rh", "Rh", "Rh", "Rh", "Rh", "Rh", "Rh", "Rh", "Rh", "Rh", "Rh", "Rh", "Rh", "Rh", "Rh", "Rh", "Rh", "Rh", "Rh", "Rh", "Rh", "Rh", "Rh", "Rh", "Rh", "Rh", "Rh", "Rh", "Rh", "Rh", "Rh", "Rh", "Rh", "Rh", "Rh", "Rh", "Rh", "Rh", "Rh", "Rh", "Rh", "Rh", "Rh", "Rh", "Rh", "Rh", "Rh", "Rh", "Rh", "Rh", "Rh", "Rh", "Rh", "Rh", "Rh", "Rh", "Rh", "Rh", "Rh", "Ni"], "cell": [[7.5994, 0.0, 0.0], [0.0, 8.496387, 0.0], [1.89985, 0.849639, 19.427952]], "positions": [[7.596993, 0.722324, 15.001198], [1.990437, 2.53416, 16.234284], [7.594795, 4.318073, 17.08571], [7.596523, 1.699578, 17.725403], [1.904599, 3.432552, 18.67985], [9.479444, 0.871908, 19.480989], [1.897048, 1.705246, 0.874439], [3.797425, 3.441817, 1.779929], [3.799957, 0.87742, 2.63767], [1.897532, 2.603042, 3.28479], [1.897994, 8.517394, 4.457505], [1.964944, 2.482228, 13.805423], [3.796056, 4.22581, 13.16293], [7.596265, 1.662689, 12.282651], [1.902563, 3.397976, 11.355733], [1.881447, 0.825686, 10.595159], [7.595769, 2.526391, 9.720013], [1.896451, 4.232008, 8.831344], [1.893282, 1.657563, 8.067027], [3.796909, 3.383325, 7.180841], [7.595444, 0.841617, 6.267718], [1.896244, 2.554217, 5.644456], [1.90549, 5.089669, 15.017781], [3.796778, 6.788421, 16.206016], [1.90411, 8.506907, 16.884939], [1.905535, 5.966553, 17.765879], [3.797094, 7.672978, 18.652027], [3.796967, 5.127148, 19.489788], [3.79574, 5.96485, 0.872076], [5.696632, 7.681196, 1.769287], [5.697518, 5.13458, 2.680348], [3.791637, 6.858279, 3.282566], [3.792361, 4.261919, 4.463146], [3.796624, 6.738108, 13.822892], [5.684695, 8.461512, 13.179546], [1.903578, 5.934329, 12.249671], [3.796198, 7.642993, 11.377952], [3.796188, 5.080948, 10.592811], [1.896586, 6.782691, 9.712665], [3.796637, 8.480752, 8.843403], [3.796586, 5.909731, 8.066367], [5.69568, 7.634149, 7.179026], [1.898274, 5.090024, 6.265204], [3.796068, 6.805852, 5.640014], [3.796395, 0.845834, 15.020126], [5.603313, 2.536986, 16.234177], [3.795955, 4.275624, 16.916528], [3.797082, 1.684227, 17.809181], [5.688663, 3.432604, 18.680899], [5.714153, 0.871825, 19.480535], [5.696906, 1.708164, 0.863347], [7.596895, 3.441192, 1.779665], [7.594581, 0.878006, 2.637484], [5.696798, 2.598687, 3.283396], [5.695023, 8.513818, 4.461563], [5.627802, 2.482289, 13.805458], [7.596391, 4.273227, 12.976549], [3.79648, 1.662114, 12.217719], [5.689624, 3.39826, 11.355723], [5.711096, 0.825748, 10.595358], [3.796255, 2.526182, 9.714055], [5.696489, 4.232068, 8.83117], [5.699623, 1.657707, 8.066429], [7.596286, 3.384404, 7.179357], [3.796976, 0.841749, 6.270644], [5.696416, 2.556774, 5.641639], [5.687705, 5.089681, 15.019251], [7.595992, 6.775724, 16.213627], [5.689283, 8.508212, 16.883979], [5.688263, 5.966938, 17.766826], [7.596531, 7.683969, 18.650403], [7.596655, 5.140611, 19.537844], [7.597971, 5.964306, 0.870683], [1.898139, 7.687754, 1.757375], [1.897229, 5.128322, 2.640097], [7.602334, 6.859387, 3.278874], [7.600537, 4.26016, 4.465789], [7.596511, 6.733677, 13.821346], [1.908684, 8.461527, 13.178782], [5.689785, 5.933992, 12.249997], [7.595723, 7.647934, 11.379547], [7.595894, 5.095972, 10.54435], [5.695594, 6.782583, 9.712962], [7.596095, 8.476467, 8.836965], [7.595956, 5.914904, 8.039493], [1.897917, 7.634651, 7.179099], [5.694458, 5.090411, 6.264879], [7.59641, 6.809564, 5.631313], [7.596753, 3.233608, 15.041205]]}, "relaxed_by_dft_angstrom": {"symbols": ["Rh", "Rh", "Rh", "Rh", "Rh", "Rh", "Rh", "Rh", "Rh", "Rh", "Rh", "Rh", "Rh", "Rh", "Rh", "Rh", "Rh", "Rh", "Rh", "Rh", "Rh", "Rh", "Rh", "Rh", "Rh", "Rh", "Rh", "Rh", "Rh", "Rh", "Rh", "Rh", "Rh", "Rh", "Rh", "Rh", "Rh", "Rh", "Rh", "Rh", "Rh", "Rh", "Rh", "Rh", "Rh", "Rh", "Rh", "Rh", "Rh", "Rh", "Rh", "Rh", "Rh", "Rh", "Rh", "Rh", "Rh", "Rh", "Rh", "Rh", "Rh", "Rh", "Rh", "Rh", "Rh", "Rh", "Rh", "Rh", "Rh", "Rh", "Rh", "Rh", "Rh", "Rh", "Rh", "Rh", "Rh", "Rh", "Rh", "Rh", "Rh", "Rh", "Rh", "Rh", "Rh", "Rh", "Rh", "Rh", "Ni"], "cell": [[7.5994, 0.0, 0.0], [0.0, 8.496387, 0.0], [1.89985, 0.849639, 19.427952]], "positions": [[7.595358, 0.743055, 15.002835], [1.972785, 2.534431, 16.240183], [7.596393, 4.315409, 17.098169], [7.596597, 1.695976, 17.738374], [1.908439, 3.434021, 18.684618], [9.480572, 0.871172, 19.482764], [1.896762, 1.704338, 0.870815], [3.798122, 3.443867, 1.78183], [3.800169, 0.876922, 2.641692], [1.897918, 2.60072, 3.282494], [1.898075, 8.518745, 4.456703], [1.951832, 2.487811, 13.79937], [3.796243, 4.225041, 13.163371], [7.596196, 1.662205, 12.274084], [1.905504, 3.398088, 11.350832], [1.883728, 0.82503, 10.595367], [7.59612, 2.524783, 9.716897], [1.896622, 4.231147, 8.828239], [1.893894, 1.65407, 8.066027], [3.797081, 3.382935, 7.179892], [7.596522, 0.837776, 6.262072], [1.895769, 2.554427, 5.644311], [1.912141, 5.081944, 15.020884], [3.797287, 6.789751, 16.206785], [1.901271, 8.506047, 16.884085], [1.905315, 5.962468, 17.762211], [3.796916, 7.676361, 18.652229], [3.796773, 5.12574, 19.490559], [3.795144, 5.964, 0.87208], [5.695954, 7.68178, 1.768765], [5.697925, 5.138384, 2.687942], [3.791152, 6.859815, 3.282745], [3.790937, 4.261985, 4.463398], [3.796278, 6.741992, 13.824961], [5.689354, 8.463722, 13.178637], [1.902099, 5.933164, 12.256144], [3.796174, 7.645388, 11.37871], [3.796159, 5.081689, 10.593325], [1.897053, 6.781411, 9.712205], [3.796762, 8.478595, 8.842067], [3.797392, 5.907536, 8.067047], [5.695917, 7.633899, 7.176687], [1.89834, 5.087956, 6.262123], [3.796107, 6.804094, 5.639699], [3.796564, 0.847866, 15.016983], [5.620777, 2.534065, 16.240329], [3.796962, 4.268705, 16.912145], [3.796568, 1.679473, 17.791201], [5.685211, 3.434232, 18.684745], [5.712353, 0.871449, 19.482834], [5.696721, 1.706069, 0.866083], [7.595221, 3.44392, 1.781963], [7.593415, 0.878737, 2.640727], [5.69597, 2.602661, 3.284614], [5.69562, 8.514031, 4.462223], [5.641264, 2.487974, 13.799276], [7.596234, 4.272539, 12.96906], [3.79633, 1.657657, 12.236828], [5.687225, 3.39829, 11.350718], [5.709187, 0.824829, 10.596142], [3.796587, 2.524321, 9.717009], [5.696703, 4.231071, 8.827755], [5.699386, 1.65369, 8.066431], [7.595936, 3.384675, 7.177267], [3.796505, 0.839567, 6.267821], [5.697461, 2.551958, 5.642448], [5.680864, 5.081637, 15.018865], [7.596378, 6.776257, 16.21085], [5.692166, 8.50604, 16.884659], [5.688258, 5.962699, 17.763332], [7.596389, 7.681122, 18.649579], [7.596549, 5.141671, 19.54399], [7.598116, 5.963572, 0.870288], [1.897939, 7.689959, 1.757262], [1.896265, 5.128861, 2.640478], [7.602416, 6.864405, 3.278015], [7.602672, 4.259863, 4.465758], [7.595738, 6.740301, 13.826269], [1.903512, 8.463604, 13.179881], [5.6904, 5.932763, 12.256361], [7.596205, 7.645811, 11.378779], [7.596101, 5.094374, 10.541763], [5.695918, 6.781735, 9.712676], [7.596278, 8.4738, 8.835147], [7.595458, 5.914482, 8.038274], [1.897388, 7.634874, 7.17636], [5.695058, 5.087381, 6.256654], [7.596964, 6.804324, 5.629189], [7.596339, 3.267454, 15.040891]]}}, {"cell": "Σ5(210) tilt boundary with one Ni", "site": "in place of one Rh, 0.0 Å from site 4, 12 neighbours at 2.53–2.88 Å and the next at 3.78", "energy_from_the_grain_eV": -0.069, "k_mesh": [4, 4, 2], "energy_eV": -563961.7667875002, "stress_GPa": [[3.362, -0.0018, 0.0057], [-0.0018, 3.6549, 0.0674], [0.0057, 0.0674, 0.1183]], "total_site_moment_bohr_magnetons": 0.0, "start_made_by": "relaxation in the learned potential PET-OMat", "start_angstrom": {"symbols": ["Rh", "Rh", "Rh", "Rh", "Rh", "Rh", "Rh", "Rh", "Rh", "Rh", "Rh", "Rh", "Rh", "Rh", "Rh", "Rh", "Rh", "Rh", "Rh", "Rh", "Rh", "Rh", "Rh", "Rh", "Rh", "Rh", "Rh", "Rh", "Rh", "Rh", "Rh", "Rh", "Rh", "Rh", "Rh", "Ni", "Rh", "Rh", "Rh", "Rh", "Rh", "Rh", "Rh", "Rh", "Rh", "Rh", "Rh", "Rh", "Rh", "Rh", "Rh", "Rh", "Rh", "Rh", "Rh", "Rh", "Rh", "Rh", "Rh", "Rh", "Rh", "Rh", "Rh", "Rh", "Rh", "Rh", "Rh", "Rh", "Rh", "Rh", "Rh", "Rh", "Rh", "Rh", "Rh", "Rh", "Rh", "Rh", "Rh", "Rh", "Rh", "Rh", "Rh", "Rh", "Rh", "Rh", "Rh", "Rh"], "cell": [[7.5994, 0.0, 0.0], [0.0, 8.496387, 0.0], [1.89985, 0.849639, 19.427952]], "positions": [[7.59301, 0.852113, 15.003857], [1.898062, 2.562334, 16.192832], [7.598564, 4.27901, 16.852803], [7.597809, 1.717895, 17.720914], [1.898011, 3.445111, 18.625344], [9.497758, 0.881556, 19.440455], [1.898211, 1.718906, 0.837615], [3.79817, 3.443198, 1.740776], [3.797708, 0.881434, 2.608078], [1.898129, 2.609415, 3.2668], [1.896364, 8.515894, 4.455712], [1.895632, 2.48081, 13.822019], [3.775886, 4.232629, 13.191206], [7.590754, 1.677938, 12.28182], [1.895316, 3.414678, 11.404759], [1.895299, 0.838321, 10.61855], [7.591578, 2.531696, 9.740349], [1.895763, 4.23432, 8.862193], [1.895783, 1.664799, 8.081649], [3.798307, 3.388571, 7.194862], [7.594279, 0.843979, 6.273675], [1.895664, 2.55934, 5.638226], [1.895747, 5.076544, 14.988391], [3.798368, 6.813698, 16.171238], [1.897928, 8.524878, 16.846609], [1.898152, 5.968869, 17.712102], [3.798393, 7.689888, 18.620047], [3.798057, 5.131869, 19.439423], [3.797973, 5.967099, 0.833864], [5.697972, 7.690515, 1.739135], [5.698097, 5.130102, 2.605795], [3.798526, 6.855861, 3.265018], [3.796615, 4.270852, 4.451471], [3.74708, 6.721043, 13.795255], [5.69547, 8.464423, 13.217104], [1.895409, 5.926142, 12.246088], [3.788654, 7.647667, 11.394151], [3.783337, 5.088206, 10.629903], [1.895329, 6.787928, 9.74186], [3.796028, 8.47992, 8.851911], [3.79387, 5.912842, 8.082997], [5.69596, 7.633767, 7.189102], [1.895785, 5.090113, 6.279411], [3.795175, 6.80562, 5.636587], [3.798315, 0.85236, 15.003936], [5.697643, 2.563788, 16.19152], [3.796675, 4.278916, 16.85261], [3.797815, 1.718085, 17.721229], [5.69795, 3.444305, 18.626301], [5.697845, 0.881879, 19.441176], [5.697661, 1.71889, 0.837186], [7.597974, 3.443355, 1.741075], [7.598481, 0.881653, 2.607273], [5.697976, 2.608935, 3.266607], [5.696483, 8.518368, 4.448282], [5.695352, 2.513915, 13.821004], [7.615075, 4.232291, 13.190681], [3.800543, 1.67824, 12.281511], [5.694905, 3.407595, 11.391902], [5.695171, 0.82571, 10.626307], [3.798497, 2.531751, 9.74038], [5.69554, 4.239647, 8.86435], [5.69548, 1.663223, 8.07905], [7.593526, 3.388721, 7.194843], [3.796795, 0.844062, 6.273412], [5.69543, 2.559423, 5.638258], [5.695878, 5.09844, 15.012095], [7.597149, 6.814308, 16.17115], [5.697381, 8.527294, 16.848996], [5.697907, 5.968114, 17.710432], [7.597188, 7.689976, 18.620023], [7.597884, 5.131793, 19.439368], [7.597627, 5.967367, 0.833395], [1.898424, 7.690063, 1.739641], [1.898471, 5.130445, 2.606201], [7.59736, 6.856294, 3.264334], [7.595972, 4.270768, 4.451904], [7.643333, 6.720375, 13.795081], [1.895857, 8.462429, 13.178916], [5.695505, 5.92881, 12.288294], [7.600922, 7.647725, 11.394073], [7.606794, 5.08836, 10.630091], [5.695066, 6.782949, 9.736963], [7.595104, 8.479905, 8.852011], [7.597185, 5.912827, 8.083115], [1.896163, 7.635019, 7.189572], [5.695523, 5.091908, 6.274055], [7.5956, 6.80539, 5.636443]]}, "relaxed_by_dft_angstrom": {"symbols": ["Rh", "Rh", "Rh", "Rh", "Rh", "Rh", "Rh", "Rh", "Rh", "Rh", "Rh", "Rh", "Rh", "Rh", "Rh", "Rh", "Rh", "Rh", "Rh", "Rh", "Rh", "Rh", "Rh", "Rh", "Rh", "Rh", "Rh", "Rh", "Rh", "Rh", "Rh", "Rh", "Rh", "Rh", "Rh", "Ni", "Rh", "Rh", "Rh", "Rh", "Rh", "Rh", "Rh", "Rh", "Rh", "Rh", "Rh", "Rh", "Rh", "Rh", "Rh", "Rh", "Rh", "Rh", "Rh", "Rh", "Rh", "Rh", "Rh", "Rh", "Rh", "Rh", "Rh", "Rh", "Rh", "Rh", "Rh", "Rh", "Rh", "Rh", "Rh", "Rh", "Rh", "Rh", "Rh", "Rh", "Rh", "Rh", "Rh", "Rh", "Rh", "Rh", "Rh", "Rh", "Rh", "Rh", "Rh", "Rh"], "cell": [[7.5994, 0.0, 0.0], [0.0, 8.496387, 0.0], [1.89985, 0.849639, 19.427952]], "positions": [[7.594262, 0.856134, 15.002973], [1.897721, 2.563708, 16.192633], [7.595544, 4.280449, 16.852675], [7.596386, 1.719098, 17.720284], [1.897376, 3.448747, 18.624006], [9.49712, 0.883789, 19.440112], [1.897688, 1.720353, 0.836818], [3.797058, 3.447025, 1.742763], [3.796778, 0.882715, 2.609324], [1.897326, 2.611489, 3.267768], [1.897452, 8.518531, 4.454659], [1.895732, 2.477621, 13.820936], [3.774809, 4.231143, 13.190254], [7.589697, 1.675589, 12.285642], [1.896025, 3.415314, 11.405547], [1.895991, 0.833769, 10.620711], [7.592526, 2.53026, 9.741175], [1.896319, 4.232681, 8.861894], [1.896279, 1.662503, 8.084236], [3.79986, 3.389214, 7.194759], [7.594124, 0.841745, 6.272493], [1.896201, 2.557212, 5.638946], [1.896413, 5.07289, 14.994643], [3.797181, 6.818708, 16.167976], [1.897019, 8.5259, 16.848502], [1.89745, 5.968963, 17.705246], [3.797911, 7.693308, 18.619053], [3.797318, 5.133831, 19.439213], [3.797651, 5.968628, 0.831823], [5.697176, 7.693878, 1.739169], [5.697635, 5.131938, 2.60541], [3.797952, 6.857617, 3.26487], [3.796275, 4.272459, 4.450269], [3.74005, 6.714235, 13.79354], [5.695753, 8.460325, 13.217192], [1.895918, 5.921672, 12.247536], [3.788183, 7.645063, 11.396186], [3.781403, 5.088229, 10.635183], [1.89601, 6.786057, 9.743377], [3.796046, 8.478339, 8.853021], [3.794276, 5.910583, 8.084581], [5.696128, 7.632093, 7.189717], [1.89653, 5.087725, 6.279994], [3.795845, 6.803176, 5.636167], [3.797863, 0.856246, 15.003279], [5.697226, 2.563745, 16.192583], [3.798437, 4.280418, 16.852348], [3.797738, 1.71921, 17.720447], [5.69731, 3.448779, 18.626164], [5.696946, 0.883787, 19.442315], [5.696859, 1.720721, 0.83655], [7.597386, 3.446874, 1.741856], [7.597819, 0.88282, 2.60672], [5.69774, 2.611569, 3.2672], [5.696688, 8.519391, 4.445921], [5.69559, 2.513488, 13.822652], [7.616801, 4.231099, 13.190216], [3.801621, 1.675548, 12.285739], [5.695699, 3.405464, 11.391937], [5.695619, 0.825419, 10.628195], [3.799152, 2.530169, 9.741275], [5.69595, 4.238737, 8.865946], [5.696122, 1.659743, 8.0793], [7.592317, 3.389189, 7.194645], [3.798092, 0.841846, 6.273041], [5.695971, 2.558287, 5.637756], [5.696264, 5.093486, 15.010615], [7.597332, 6.818532, 16.167883], [5.69723, 8.52635, 16.842856], [5.696971, 5.970041, 17.706499], [7.59655, 7.693805, 18.619447], [7.597094, 5.133786, 19.439044], [7.596713, 5.969057, 0.83158], [1.897596, 7.692647, 1.739287], [1.897302, 5.132141, 2.60551], [7.596713, 6.858805, 3.264596], [7.597359, 4.272874, 4.450044], [7.650898, 6.714417, 13.793511], [1.896014, 8.458793, 13.176401], [5.69561, 5.928991, 12.291339], [7.603048, 7.645184, 11.3964], [7.609798, 5.088313, 10.635225], [5.695931, 6.783223, 9.736863], [7.595893, 8.478324, 8.852998], [7.597707, 5.910502, 8.08453], [1.896179, 7.637297, 7.184976], [5.695887, 5.091026, 6.271872], [7.595975, 6.802615, 5.636167]]}}, {"cell": "clean Σ9(221) tilt boundary", "k_mesh": [4, 4, 2], "energy_eV": -615856.3910071611, "stress_GPa": [[0.2942, -0.0, -0.0], [-0.0, -0.4854, -0.0], [-0.0, -0.0, -0.7075]], "total_site_moment_bohr_magnetons": 0.0, "start_made_by": "relaxation in the learned potential PET-OMat", "start_angstrom": {"symbols": ["Rh", "Rh", "Rh", "Rh", "Rh", "Rh", "Rh", "Rh", "Rh", "Rh", "Rh", "Rh", "Rh", "Rh", "Rh", "Rh", "Rh", "Rh", "Rh", "Rh", "Rh", "Rh", "Rh", "Rh", "Rh", "Rh", "Rh", "Rh", "Rh", "Rh", "Rh", "Rh", "Rh", "Rh", "Rh", "Rh", "Rh", "Rh", "Rh", "Rh", "Rh", "Rh", "Rh", "Rh", "Rh", "Rh", "Rh", "Rh", "Rh", "Rh", "Rh", "Rh", "Rh", "Rh", "Rh", "Rh", "Rh", "Rh", "Rh", "Rh", "Rh", "Rh", "Rh", "Rh", "Rh", "Rh", "Rh", "Rh", "Rh", "Rh", "Rh", "Rh", "Rh", "Rh", "Rh", "Rh", "Rh", "Rh", "Rh", "Rh", "Rh", "Rh", "Rh", "Rh", "Rh", "Rh", "Rh", "Rh", "Rh", "Rh", "Rh", "Rh", "Rh", "Rh", "Rh", "Rh"], "cell": [[8.060381, -0.0, -0.0], [-0.0, 8.060381, -0.0], [0.0, 0.0, 20.782022]], "positions": [[3.3586, 7.579174, 16.051456], [4.701997, 1.852554, 16.621307], [3.3586, 4.03587, 17.299337], [4.701997, 6.291034, 17.965432], [3.3586, 0.482644, 18.555604], [4.701997, 2.700612, 19.188815], [3.3586, 4.92499, 19.835748], [4.701997, 7.198304, 20.455529], [0.671807, 1.362302, 0.320441], [2.015203, 3.58027, 0.953652], [0.671807, 5.832261, 1.543824], [2.015203, 0.027043, 2.209919], [0.671807, 2.21036, 2.887949], [2.015203, 4.54412, 3.4578], [0.671807, 6.694467, 4.010562], [2.015203, 2.664277, 5.107683], [2.015203, 5.428828, 15.498694], [3.3586, 1.398637, 14.401573], [2.015203, 3.548984, 13.848811], [3.3586, 5.882744, 13.27896], [2.015203, 8.066061, 12.600929], [3.3586, 2.260843, 11.934835], [2.015203, 4.512834, 11.344663], [3.3586, 6.730802, 10.711452], [2.015203, 0.8948, 10.064519], [3.3586, 3.168114, 9.444737], [2.015203, 5.392493, 8.797804], [3.3586, 7.61046, 8.164593], [2.015203, 1.80207, 7.574421], [3.3586, 4.057234, 6.908327], [2.015203, 6.240551, 6.230296], [3.3586, 0.51393, 5.660445], [6.045394, 7.579174, 16.051456], [7.388791, 1.852554, 16.621307], [6.045394, 4.03587, 17.299337], [7.388791, 6.291034, 17.965432], [6.045394, 0.482644, 18.555604], [7.388791, 2.700612, 19.188815], [6.045394, 4.92499, 19.835748], [7.388791, 7.198304, 20.455529], [3.3586, 1.362302, 0.320441], [4.701997, 3.58027, 0.953652], [3.3586, 5.832261, 1.543824], [4.701997, 0.027043, 2.209919], [3.3586, 2.21036, 2.887949], [4.701997, 4.54412, 3.4578], [3.3586, 6.694467, 4.010562], [4.701997, 2.664277, 5.107683], [4.701997, 5.428828, 15.498694], [6.045394, 1.398637, 14.401573], [4.701997, 3.548984, 13.848811], [6.045394, 5.882744, 13.27896], [4.701997, 8.066061, 12.600929], [6.045394, 2.260843, 11.934835], [4.701997, 4.512834, 11.344663], [6.045394, 6.730802, 10.711452], [4.701997, 0.8948, 10.064519], [6.045394, 3.168114, 9.444737], [4.701997, 5.392493, 8.797804], [6.045394, 7.61046, 8.164593], [4.701997, 1.80207, 7.574421], [6.045394, 4.057234, 6.908327], [4.701997, 6.240551, 6.230296], [6.045394, 0.51393, 5.660445], [0.671807, 7.579174, 16.051456], [2.015203, 1.852554, 16.621307], [0.671807, 4.03587, 17.299337], [2.015203, 6.291034, 17.965432], [0.671807, 0.482644, 18.555604], [2.015203, 2.700612, 19.188815], [0.671807, 4.92499, 19.835748], [2.015203, 7.198304, 20.455529], [6.045394, 1.362302, 0.320441], [7.388791, 3.58027, 0.953652], [6.045394, 5.832261, 1.543824], [7.388791, 0.027043, 2.209919], [6.045394, 2.21036, 2.887949], [7.388791, 4.54412, 3.4578], [6.045394, 6.694467, 4.010562], [7.388791, 2.664277, 5.107683], [7.388791, 5.428828, 15.498694], [0.671807, 1.398637, 14.401573], [7.388791, 3.548984, 13.848811], [0.671807, 5.882744, 13.27896], [7.388791, 8.066061, 12.600929], [0.671807, 2.260843, 11.934835], [7.388791, 4.512834, 11.344663], [0.671807, 6.730802, 10.711452], [7.388791, 0.8948, 10.064519], [0.671807, 3.168114, 9.444737], [7.388791, 5.392493, 8.797804], [0.671807, 7.61046, 8.164593], [7.388791, 1.80207, 7.574421], [0.671807, 4.057234, 6.908327], [7.388791, 6.240551, 6.230296], [0.671807, 0.51393, 5.660445]]}, "relaxed_by_dft_angstrom": {"symbols": ["Rh", "Rh", "Rh", "Rh", "Rh", "Rh", "Rh", "Rh", "Rh", "Rh", "Rh", "Rh", "Rh", "Rh", "Rh", "Rh", "Rh", "Rh", "Rh", "Rh", "Rh", "Rh", "Rh", "Rh", "Rh", "Rh", "Rh", "Rh", "Rh", "Rh", "Rh", "Rh", "Rh", "Rh", "Rh", "Rh", "Rh", "Rh", "Rh", "Rh", "Rh", "Rh", "Rh", "Rh", "Rh", "Rh", "Rh", "Rh", "Rh", "Rh", "Rh", "Rh", "Rh", "Rh", "Rh", "Rh", "Rh", "Rh", "Rh", "Rh", "Rh", "Rh", "Rh", "Rh", "Rh", "Rh", "Rh", "Rh", "Rh", "Rh", "Rh", "Rh", "Rh", "Rh", "Rh", "Rh", "Rh", "Rh", "Rh", "Rh", "Rh", "Rh", "Rh", "Rh", "Rh", "Rh", "Rh", "Rh", "Rh", "Rh", "Rh", "Rh", "Rh", "Rh", "Rh", "Rh"], "cell": [[8.060381, 0.0, 0.0], [0.0, 8.060381, 0.0], [0.0, 0.0, 20.782022]], "positions": [[3.3586, 7.581341, 16.048625], [4.701997, 1.863163, 16.630248], [3.3586, 4.046292, 17.308897], [4.701997, 6.29341, 17.966564], [3.3586, 0.483321, 18.555436], [4.701997, 2.701338, 19.191984], [3.3586, 4.923671, 19.841101], [4.701997, 7.199623, 20.450177], [0.671807, 1.361575, 0.317271], [2.015203, 3.579593, 0.95382], [0.671807, 5.829884, 1.542692], [2.015203, 0.016621, 2.200359], [0.671807, 2.199751, 2.879008], [2.015203, 4.541954, 3.460631], [0.671807, 6.699629, 4.013869], [2.015203, 2.669439, 5.104376], [2.015203, 5.423666, 15.495387], [3.3586, 1.393475, 14.40488], [2.015203, 3.551151, 13.851642], [3.3586, 5.893353, 13.270019], [2.015203, 8.076483, 12.59137], [3.3586, 2.26322, 11.933703], [2.015203, 4.513511, 11.344831], [3.3586, 6.731529, 10.708282], [2.015203, 0.893481, 10.059166], [3.3586, 3.169433, 9.45009], [2.015203, 5.391766, 8.800973], [3.3586, 7.609784, 8.164425], [2.015203, 1.799694, 7.575553], [3.3586, 4.046812, 6.917886], [2.015203, 6.229941, 6.239237], [3.3586, 0.511763, 5.657614], [6.045394, 7.581341, 16.048625], [7.388791, 1.863163, 16.630248], [6.045394, 4.046292, 17.308897], [7.388791, 6.29341, 17.966564], [6.045394, 0.483321, 18.555436], [7.388791, 2.701338, 19.191984], [6.045394, 4.923671, 19.841101], [7.388791, 7.199623, 20.450177], [3.3586, 1.361575, 0.317271], [4.701997, 3.579593, 0.95382], [3.3586, 5.829884, 1.542692], [4.701997, 0.016621, 2.200359], [3.3586, 2.199751, 2.879008], [4.701997, 4.541954, 3.460631], [3.3586, 6.699629, 4.013869], [4.701997, 2.669439, 5.104376], [4.701997, 5.423666, 15.495387], [6.045394, 1.393475, 14.40488], [4.701997, 3.551151, 13.851642], [6.045394, 5.893353, 13.270019], [4.701997, 8.076483, 12.59137], [6.045394, 2.26322, 11.933703], [4.701997, 4.513511, 11.344831], [6.045394, 6.731529, 10.708282], [4.701997, 0.893481, 10.059166], [6.045394, 3.169433, 9.45009], [4.701997, 5.391766, 8.800973], [6.045394, 7.609784, 8.164425], [4.701997, 1.799694, 7.575553], [6.045394, 4.046812, 6.917886], [4.701997, 6.229941, 6.239237], [6.045394, 0.511763, 5.657614], [0.671807, 7.581341, 16.048625], [2.015203, 1.863163, 16.630248], [0.671807, 4.046292, 17.308897], [2.015203, 6.29341, 17.966564], [0.671807, 0.483321, 18.555436], [2.015203, 2.701338, 19.191984], [0.671807, 4.923671, 19.841101], [2.015203, 7.199623, 20.450177], [6.045394, 1.361575, 0.317271], [7.388791, 3.579593, 0.95382], [6.045394, 5.829884, 1.542692], [7.388791, 0.016621, 2.200359], [6.045394, 2.199751, 2.879008], [7.388791, 4.541954, 3.460631], [6.045394, 6.699629, 4.013869], [7.388791, 2.669439, 5.104376], [7.388791, 5.423666, 15.495387], [0.671807, 1.393475, 14.40488], [7.388791, 3.551151, 13.851642], [0.671807, 5.893353, 13.270019], [7.388791, 8.076483, 12.59137], [0.671807, 2.26322, 11.933703], [7.388791, 4.513511, 11.344831], [0.671807, 6.731529, 10.708282], [7.388791, 0.893481, 10.059166], [0.671807, 3.169433, 9.45009], [7.388791, 5.391766, 8.800973], [0.671807, 7.609784, 8.164425], [7.388791, 1.799694, 7.575553], [0.671807, 4.046812, 6.917886], [7.388791, 6.229941, 6.239237], [0.671807, 0.511763, 5.657614]]}}, {"cell": "Σ9(221) tilt boundary with one Ni", "site": "in place of one Rh, 0.0 Å from site 1, with like sites only 2.69 Å apart, 10 neighbours at 2.43–2.68 Å and the next at 3.66", "energy_from_the_grain_eV": -0.154, "k_mesh": [4, 4, 2], "energy_eV": -615286.2662011218, "stress_GPa": [[0.8504, -0.0, 0.0], [-0.0, 0.0663, 0.2488], [0.0, 0.2488, 0.3258]], "total_site_moment_bohr_magnetons": 0.0, "start_made_by": "relaxation in the learned potential PET-OMat", "start_angstrom": {"symbols": ["Rh", "Rh", "Rh", "Rh", "Rh", "Rh", "Rh", "Rh", "Rh", "Rh", "Rh", "Rh", "Rh", "Rh", "Rh", "Rh", "Ni", "Rh", "Rh", "Rh", "Rh", "Rh", "Rh", "Rh", "Rh", "Rh", "Rh", "Rh", "Rh", "Rh", "Rh", "Rh", "Rh", "Rh", "Rh", "Rh", "Rh", "Rh", "Rh", "Rh", "Rh", "Rh", "Rh", "Rh", "Rh", "Rh", "Rh", "Rh", "Rh", "Rh", "Rh", "Rh", "Rh", "Rh", "Rh", "Rh", "Rh", "Rh", "Rh", "Rh", "Rh", "Rh", "Rh", "Rh", "Rh", "Rh", "Rh", "Rh", "Rh", "Rh", "Rh", "Rh", "Rh", "Rh", "Rh", "Rh", "Rh", "Rh", "Rh", "Rh", "Rh", "Rh", "Rh", "Rh", "Rh", "Rh", "Rh", "Rh", "Rh", "Rh", "Rh", "Rh", "Rh", "Rh", "Rh", "Rh"], "cell": [[8.060381, 0.0, 0.0], [0.0, 8.060381, 0.0], [0.0, 0.0, 20.782022]], "positions": [[3.347513, 7.543144, 16.010831], [4.70122, 1.836847, 16.638036], [3.347827, 4.044918, 17.288516], [4.700381, 6.284185, 17.956203], [3.357029, 0.467002, 18.54387], [4.696772, 2.695094, 19.183132], [3.35841, 4.915124, 19.830808], [4.702803, 7.191679, 20.445196], [0.672333, 1.355892, 0.314652], [2.016148, 3.574906, 0.948651], [0.672529, 5.82529, 1.539899], [2.016148, 0.009691, 2.188759], [0.673075, 2.195987, 2.880097], [2.016148, 4.542922, 3.458047], [0.673265, 6.702891, 4.017493], [2.016148, 2.67694, 5.109641], [2.016148, 5.405816, 15.522812], [3.35826, 1.409789, 14.41521], [2.016148, 3.589309, 13.904882], [3.33634, 5.923155, 13.334883], [2.016148, 8.095348, 12.602349], [3.353356, 2.285297, 11.952637], [2.016148, 4.541426, 11.389099], [3.360817, 6.748014, 10.726433], [2.016148, 0.911755, 10.073155], [3.357383, 3.188593, 9.466425], [2.016148, 5.405998, 8.818284], [3.35901, 7.623845, 8.17937], [2.016148, 1.81445, 7.586545], [3.358945, 4.058605, 6.9276], [2.016148, 6.242446, 6.250163], [3.35937, 0.518753, 5.668249], [6.046338, 7.56763, 16.027704], [7.391456, 1.836847, 16.638036], [6.046338, 4.018037, 17.299144], [7.392295, 6.284185, 17.956203], [6.046338, 0.469053, 18.550416], [7.395904, 2.695094, 19.183132], [6.046338, 4.915663, 19.833117], [7.389873, 7.191679, 20.445196], [3.359963, 1.355892, 0.314652], [4.702428, 3.574871, 0.949964], [3.359766, 5.82529, 1.539899], [4.703652, 0.014395, 2.196951], [3.35922, 2.195987, 2.880097], [4.702578, 4.543084, 3.458002], [3.35903, 6.702891, 4.017493], [4.702571, 2.677694, 5.11006], [4.703691, 5.407041, 15.506028], [6.046338, 1.412302, 14.413739], [4.703125, 3.564869, 13.847953], [6.046338, 5.919605, 13.286859], [4.703929, 8.093259, 12.603566], [6.046338, 2.282331, 11.942747], [4.702066, 4.538465, 11.362708], [6.046338, 6.749466, 10.71871], [4.700369, 0.91277, 10.074907], [6.046338, 3.18848, 9.463877], [4.701941, 5.406577, 8.812679], [6.046338, 7.625716, 8.177236], [4.703035, 1.815193, 7.587473], [6.046338, 4.059003, 6.925828], [4.702797, 6.243616, 6.249193], [6.046338, 0.519913, 5.66788], [0.684782, 7.543144, 16.010831], [2.016148, 1.844518, 16.632361], [0.684468, 4.044918, 17.288516], [2.016148, 6.284254, 17.946079], [0.675266, 0.467002, 18.54387], [2.016148, 2.68965, 19.183984], [0.673885, 4.915124, 19.830808], [2.016148, 7.188531, 20.437004], [6.046338, 1.360174, 0.30529], [7.390248, 3.574871, 0.949964], [6.046338, 5.825632, 1.540087], [7.389024, 0.014395, 2.196951], [6.046338, 2.197565, 2.879553], [7.390098, 4.543084, 3.458002], [6.046338, 6.702641, 4.017072], [7.390105, 2.677694, 5.11006], [7.388985, 5.407041, 15.506028], [0.674035, 1.409789, 14.41521], [7.389551, 3.564869, 13.847953], [0.695955, 5.923155, 13.334883], [7.388747, 8.093259, 12.603566], [0.678939, 2.285297, 11.952637], [7.39061, 4.538465, 11.362708], [0.671478, 6.748014, 10.726433], [7.392308, 0.91277, 10.074907], [0.674912, 3.188593, 9.466425], [7.390735, 5.406577, 8.812679], [0.673286, 7.623845, 8.17937], [7.389641, 1.815193, 7.587473], [0.67335, 4.058605, 6.9276], [7.389879, 6.243616, 6.249193], [0.672925, 0.518753, 5.668249]]}, "relaxed_by_dft_angstrom": {"symbols": ["Rh", "Rh", "Rh", "Rh", "Rh", "Rh", "Rh", "Rh", "Rh", "Rh", "Rh", "Rh", "Rh", "Rh", "Rh", "Rh", "Ni", "Rh", "Rh", "Rh", "Rh", "Rh", "Rh", "Rh", "Rh", "Rh", "Rh", "Rh", "Rh", "Rh", "Rh", "Rh", "Rh", "Rh", "Rh", "Rh", "Rh", "Rh", "Rh", "Rh", "Rh", "Rh", "Rh", "Rh", "Rh", "Rh", "Rh", "Rh", "Rh", "Rh", "Rh", "Rh", "Rh", "Rh", "Rh", "Rh", "Rh", "Rh", "Rh", "Rh", "Rh", "Rh", "Rh", "Rh", "Rh", "Rh", "Rh", "Rh", "Rh", "Rh", "Rh", "Rh", "Rh", "Rh", "Rh", "Rh", "Rh", "Rh", "Rh", "Rh", "Rh", "Rh", "Rh", "Rh", "Rh", "Rh", "Rh", "Rh", "Rh", "Rh", "Rh", "Rh", "Rh", "Rh", "Rh", "Rh"], "cell": [[8.060381, 0.0, 0.0], [0.0, 8.060381, 0.0], [0.0, 0.0, 20.782022]], "positions": [[3.349862, 7.545792, 16.016586], [4.701625, 1.837502, 16.633724], [3.347882, 4.043062, 17.284909], [4.699105, 6.280909, 17.955485], [3.357311, 0.467687, 18.542438], [4.69752, 2.694202, 19.181801], [3.359056, 4.91333, 19.828583], [4.702895, 7.191278, 20.444626], [0.672431, 1.354578, 0.313247], [2.016148, 3.573147, 0.945908], [0.672369, 5.823949, 1.537166], [2.016148, 0.008647, 2.190728], [0.673342, 2.193416, 2.881878], [2.016148, 4.539741, 3.452357], [0.673953, 6.699551, 4.017788], [2.016148, 2.681533, 5.111684], [2.016148, 5.403646, 15.526396], [3.356416, 1.409124, 14.413641], [2.016148, 3.596189, 13.908378], [3.333736, 5.923322, 13.331416], [2.016148, 8.093385, 12.605093], [3.355418, 2.286752, 11.954565], [2.016148, 4.538546, 11.38372], [3.360663, 6.747703, 10.727491], [2.016148, 0.913117, 10.077272], [3.357411, 3.189003, 9.466857], [2.016148, 5.406809, 8.819047], [3.358776, 7.625837, 8.178877], [2.016148, 1.814259, 7.587778], [3.359111, 4.063068, 6.92764], [2.016148, 6.247055, 6.251865], [3.359126, 0.521263, 5.666042], [6.046338, 7.565786, 16.030053], [7.391051, 1.837502, 16.633724], [6.046338, 4.020691, 17.299403], [7.393571, 6.280909, 17.955485], [6.046338, 0.469168, 18.548871], [7.395156, 2.694202, 19.181801], [6.046338, 4.915369, 19.833266], [7.389781, 7.191278, 20.444626], [3.359864, 1.354578, 0.313247], [4.701905, 3.573178, 0.950291], [3.359926, 5.823949, 1.537166], [4.703958, 0.012815, 2.197118], [3.358953, 2.193416, 2.881878], [4.70224, 4.540639, 3.45398], [3.358343, 6.699551, 4.017788], [4.702495, 2.681499, 5.111494], [4.69835, 5.409465, 15.504061], [6.046338, 1.410117, 14.414557], [4.703278, 3.56166, 13.853236], [6.046338, 5.916447, 13.290045], [4.703665, 8.091457, 12.605252], [6.046338, 2.284144, 11.945309], [4.702268, 4.538168, 11.364635], [6.046338, 6.749232, 10.723275], [4.699731, 0.913271, 10.076203], [6.046338, 3.188373, 9.464897], [4.701897, 5.408192, 8.813823], [6.046338, 7.628034, 8.179113], [4.703098, 1.816953, 7.588194], [6.046338, 4.063086, 6.92696], [4.702954, 6.247148, 6.250268], [6.046338, 0.522424, 5.665658], [0.682433, 7.545792, 16.016586], [2.016148, 1.845447, 16.630206], [0.684413, 4.043062, 17.284909], [2.016148, 6.283123, 17.941124], [0.674984, 0.467687, 18.542438], [2.016148, 2.687911, 19.17941], [0.673239, 4.91333, 19.828583], [2.016148, 7.187548, 20.436638], [6.046338, 1.358906, 0.305002], [7.390771, 3.573178, 0.950291], [6.046338, 5.824207, 1.539365], [7.388718, 0.012815, 2.197118], [6.046338, 2.195588, 2.881268], [7.390436, 4.540639, 3.45398], [6.046338, 6.699826, 4.017848], [7.390181, 2.681499, 5.111494], [7.394326, 5.409465, 15.504061], [0.675879, 1.409124, 14.413641], [7.389398, 3.56166, 13.853236], [0.698559, 5.923322, 13.331416], [7.389011, 8.091457, 12.605252], [0.676877, 2.286752, 11.954565], [7.390408, 4.538168, 11.364635], [0.671632, 6.747703, 10.727491], [7.392945, 0.913271, 10.076203], [0.674884, 3.189003, 9.466857], [7.390779, 5.408192, 8.813823], [0.67352, 7.625837, 8.178877], [7.389578, 1.816953, 7.588194], [0.673184, 4.063068, 6.92764], [7.389722, 6.247148, 6.250268], [0.67317, 0.521263, 5.666042]]}}, {"cell": "Σ9(221) tilt boundary with one Ni", "site": "in place of one Rh, 0.0 Å from site 5, with like sites only 2.69 Å apart, 12 neighbours at 2.59–2.68 Å and the next at 3.75", "energy_from_the_grain_eV": -0.114, "k_mesh": [4, 4, 2], "energy_eV": -615286.2352623363, "stress_GPa": [[0.8515, -0.0, 0.0], [-0.0, 0.1337, -0.0527], [0.0, -0.0527, -0.176]], "total_site_moment_bohr_magnetons": 0.0, "start_made_by": "relaxation in the learned potential PET-OMat", "start_angstrom": {"symbols": ["Rh", "Rh", "Rh", "Rh", "Rh", "Rh", "Rh", "Rh", "Rh", "Rh", "Rh", "Rh", "Rh", "Rh", "Rh", "Rh", "Rh", "Rh", "Rh", "Rh", "Rh", "Rh", "Rh", "Rh", "Rh", "Rh", "Rh", "Rh", "Rh", "Rh", "Rh", "Rh", "Rh", "Rh", "Rh", "Rh", "Rh", "Rh", "Rh", "Rh", "Rh", "Rh", "Rh", "Rh", "Rh", "Rh", "Rh", "Rh", "Rh", "Rh", "Rh", "Rh", "Rh", "Rh", "Rh", "Rh", "Rh", "Rh", "Rh", "Rh", "Rh", "Rh", "Rh", "Rh", "Rh", "Rh", "Rh", "Ni", "Rh", "Rh", "Rh", "Rh", "Rh", "Rh", "Rh", "Rh", "Rh", "Rh", "Rh", "Rh", "Rh", "Rh", "Rh", "Rh", "Rh", "Rh", "Rh", "Rh", "Rh", "Rh", "Rh", "Rh", "Rh", "Rh", "Rh", "Rh"], "cell": [[8.060381, 0.0, 0.0], [0.0, 8.060381, 0.0], [0.0, 0.0, 20.782022]], "positions": [[3.33255, 7.584582, 16.087633], [4.700836, 1.885312, 16.631133], [3.351489, 4.073262, 17.31608], [4.693477, 6.304506, 17.971466], [3.351675, 0.485351, 18.554553], [4.699739, 2.709243, 19.190138], [3.354189, 4.939183, 19.834541], [4.701606, 7.208133, 20.447499], [0.674373, 1.370525, 0.313597], [2.016148, 3.588043, 0.953846], [0.674323, 5.838717, 1.539857], [2.016148, 0.021433, 2.185636], [0.673187, 2.206363, 2.880039], [2.016148, 4.550121, 3.462598], [0.673736, 6.710274, 4.012805], [2.016148, 2.669412, 5.105965], [2.016148, 5.442947, 15.540599], [3.361629, 1.379112, 14.415381], [2.016148, 3.5505, 13.882882], [3.354277, 5.883569, 13.277015], [2.016148, 8.070692, 12.598931], [3.358083, 2.260383, 11.948007], [2.016148, 4.507651, 11.357275], [3.359769, 6.727067, 10.71457], [2.016148, 0.891951, 10.06843], [3.359112, 3.166748, 9.458326], [2.016148, 5.388559, 8.806226], [3.359399, 7.60791, 8.170765], [2.016148, 1.798395, 7.581599], [3.359482, 4.04451, 6.922322], [2.016148, 6.228892, 6.241462], [3.359663, 0.512535, 5.664588], [6.046338, 7.601532, 16.065605], [7.39184, 1.885312, 16.631133], [6.046338, 4.063294, 17.311698], [7.399199, 6.304506, 17.971466], [6.046338, 0.49416, 18.554595], [7.392938, 2.709243, 19.190138], [6.046338, 4.922297, 19.836961], [7.39107, 7.208133, 20.447499], [3.357922, 1.370525, 0.313597], [4.697982, 3.59224, 0.949625], [3.357972, 5.838717, 1.539857], [4.703246, 0.025867, 2.198064], [3.359108, 2.206363, 2.880039], [4.701923, 4.550393, 3.464759], [3.358559, 6.710274, 4.012805], [4.704634, 2.668147, 5.10451], [4.70197, 5.4456, 15.499874], [6.046338, 1.3893, 14.409298], [4.702318, 3.55035, 13.871027], [6.046338, 5.886471, 13.27288], [4.703048, 8.070717, 12.597968], [6.046338, 2.262119, 11.944414], [4.703096, 4.508351, 11.352886], [6.046338, 6.727138, 10.713635], [4.702761, 0.892057, 10.067755], [6.046338, 3.167011, 9.456759], [4.702792, 5.388919, 8.805608], [6.046338, 7.607957, 8.171098], [4.703016, 1.79872, 7.581178], [6.046338, 4.044744, 6.921403], [4.7027, 6.228543, 6.240795], [6.046338, 0.510375, 5.666786], [0.699745, 7.584582, 16.087633], [2.016148, 1.879853, 16.63147], [0.680806, 4.073262, 17.31608], [2.016148, 6.295554, 17.993216], [0.68062, 0.485351, 18.554553], [2.016148, 2.714632, 19.192269], [0.678106, 4.939183, 19.834541], [2.016148, 7.199986, 20.429154], [6.046338, 1.369365, 0.314897], [7.394694, 3.59224, 0.949625], [6.046338, 5.837042, 1.540205], [7.38943, 0.025867, 2.198064], [6.046338, 2.217855, 2.865679], [7.390753, 4.550393, 3.464759], [6.046338, 6.7094, 4.012927], [7.388042, 2.668147, 5.10451], [7.390706, 5.4456, 15.499874], [0.670666, 1.379112, 14.415381], [7.390358, 3.55035, 13.871027], [0.678018, 5.883569, 13.277015], [7.389628, 8.070717, 12.597968], [0.674213, 2.260383, 11.948007], [7.389581, 4.508351, 11.352886], [0.672526, 6.727067, 10.71457], [7.389915, 0.892057, 10.067755], [0.673183, 3.166748, 9.458326], [7.389884, 5.388919, 8.805608], [0.672896, 7.60791, 8.170765], [7.38966, 1.79872, 7.581178], [0.672813, 4.04451, 6.922322], [7.389976, 6.228543, 6.240795], [0.672632, 0.512535, 5.664588]]}, "relaxed_by_dft_angstrom": {"symbols": ["Rh", "Rh", "Rh", "Rh", "Rh", "Rh", "Rh", "Rh", "Rh", "Rh", "Rh", "Rh", "Rh", "Rh", "Rh", "Rh", "Rh", "Rh", "Rh", "Rh", "Rh", "Rh", "Rh", "Rh", "Rh", "Rh", "Rh", "Rh", "Rh", "Rh", "Rh", "Rh", "Rh", "Rh", "Rh", "Rh", "Rh", "Rh", "Rh", "Rh", "Rh", "Rh", "Rh", "Rh", "Rh", "Rh", "Rh", "Rh", "Rh", "Rh", "Rh", "Rh", "Rh", "Rh", "Rh", "Rh", "Rh", "Rh", "Rh", "Rh", "Rh", "Rh", "Rh", "Rh", "Rh", "Rh", "Rh", "Ni", "Rh", "Rh", "Rh", "Rh", "Rh", "Rh", "Rh", "Rh", "Rh", "Rh", "Rh", "Rh", "Rh", "Rh", "Rh", "Rh", "Rh", "Rh", "Rh", "Rh", "Rh", "Rh", "Rh", "Rh", "Rh", "Rh", "Rh", "Rh"], "cell": [[8.060381, 0.0, 0.0], [0.0, 8.060381, 0.0], [0.0, 0.0, 20.782022]], "positions": [[3.333706, 7.581263, 16.083114], [4.700508, 1.880357, 16.632882], [3.350054, 4.072513, 17.318109], [4.687467, 6.304594, 17.969892], [3.350262, 0.479303, 18.552784], [4.700564, 2.708045, 19.189449], [3.35208, 4.939027, 19.830327], [4.700463, 7.205419, 20.447524], [0.67516, 1.369662, 0.313638], [2.016148, 3.587088, 0.953056], [0.674257, 5.837251, 1.53955], [2.016148, 0.021641, 2.186607], [0.67318, 2.207383, 2.880135], [2.016148, 4.549319, 3.460651], [0.673995, 6.710861, 4.012875], [2.016148, 2.671737, 5.106855], [2.016148, 5.444373, 15.54271], [3.361776, 1.384615, 14.417274], [2.016148, 3.549303, 13.883078], [3.354547, 5.884501, 13.279806], [2.016148, 8.070318, 12.603068], [3.358937, 2.260727, 11.947167], [2.016148, 4.508931, 11.358996], [3.359323, 6.728092, 10.717313], [2.016148, 0.891754, 10.069339], [3.35874, 3.167451, 9.458463], [2.016148, 5.389281, 8.80739], [3.359594, 7.608409, 8.171092], [2.016148, 1.798853, 7.582209], [3.359643, 4.046668, 6.923531], [2.016148, 6.22953, 6.241172], [3.359661, 0.513629, 5.664897], [6.046338, 7.598835, 16.060841], [7.392168, 1.880357, 16.632882], [6.046338, 4.059136, 17.309557], [7.405209, 6.304594, 17.969892], [6.046338, 0.491691, 18.553241], [7.392113, 2.708045, 19.189449], [6.046338, 4.920578, 19.835294], [7.392213, 7.205419, 20.447524], [3.357135, 1.369662, 0.313638], [4.697369, 3.591093, 0.950299], [3.358039, 5.837251, 1.53955], [4.703393, 0.026455, 2.197949], [3.359115, 2.207383, 2.880135], [4.702098, 4.551156, 3.464783], [3.3583, 6.710861, 4.012875], [4.704418, 2.669969, 5.105053], [4.703112, 5.44221, 15.502886], [6.046338, 1.394093, 14.411404], [4.702469, 3.553668, 13.864153], [6.046338, 5.889964, 13.276776], [4.703416, 8.071895, 12.599889], [6.046338, 2.262199, 11.944438], [4.70329, 4.509603, 11.35316], [6.046338, 6.728649, 10.716113], [4.702248, 0.892457, 10.068194], [6.046338, 3.167619, 9.456523], [4.702811, 5.390166, 8.807132], [6.046338, 7.608809, 8.172615], [4.703002, 1.798985, 7.581581], [6.046338, 4.046873, 6.921484], [4.702532, 6.229003, 6.240117], [6.046338, 0.511892, 5.667978], [0.69859, 7.581263, 16.083114], [2.016148, 1.881972, 16.630073], [0.682241, 4.072513, 17.318109], [2.016148, 6.292153, 17.989685], [0.682033, 0.479303, 18.552784], [2.016148, 2.710841, 19.19189], [0.680216, 4.939027, 19.830327], [2.016148, 7.197284, 20.428783], [6.046338, 1.367664, 0.313067], [7.395307, 3.591093, 0.950299], [6.046338, 5.836389, 1.539069], [7.389284, 0.026455, 2.197949], [6.046338, 2.221047, 2.862737], [7.390578, 4.551156, 3.464783], [6.046338, 6.710382, 4.012393], [7.388258, 2.669969, 5.105053], [7.389564, 5.44221, 15.502886], [0.670519, 1.384615, 14.417274], [7.390207, 3.553668, 13.864153], [0.677748, 5.884501, 13.279806], [7.389261, 8.071895, 12.599889], [0.673358, 2.260727, 11.947167], [7.389386, 4.509603, 11.35316], [0.672972, 6.728092, 10.717313], [7.390428, 0.892457, 10.068194], [0.673555, 3.167451, 9.458463], [7.389866, 5.390166, 8.807132], [0.672702, 7.608409, 8.171092], [7.389674, 1.798985, 7.581581], [0.672652, 4.046668, 6.923531], [7.390144, 6.229003, 6.240117], [0.672635, 0.513629, 5.664897]]}}, {"cell": "Σ9(221) tilt boundary with one Ni", "site": "in place of one Rh, 0.1 Å from site 2, with like sites only 2.69 Å apart, 10 neighbours at 2.45–2.71 Å and the next at 3.39", "energy_from_the_grain_eV": -0.107, "k_mesh": [4, 4, 2], "energy_eV": -615286.22813343, "stress_GPa": [[0.8463, -0.0, 0.0], [-0.0, 0.0674, -0.1908], [0.0, -0.1908, -0.2096]], "total_site_moment_bohr_magnetons": 0.0, "start_made_by": "relaxation in the learned potential PET-OMat", "start_angstrom": {"symbols": ["Rh", "Rh", "Rh", "Rh", "Rh", "Rh", "Rh", "Rh", "Rh", "Rh", "Rh", "Rh", "Rh", "Rh", "Rh", "Rh", "Rh", "Rh", "Rh", "Rh", "Rh", "Rh", "Rh", "Rh", "Rh", "Rh", "Rh", "Rh", "Rh", "Rh", "Rh", "Rh", "Rh", "Rh", "Rh", "Rh", "Rh", "Rh", "Rh", "Rh", "Rh", "Rh", "Rh", "Rh", "Rh", "Rh", "Rh", "Rh", "Rh", "Rh", "Rh", "Rh", "Rh", "Rh", "Rh", "Rh", "Rh", "Rh", "Rh", "Rh", "Rh", "Rh", "Rh", "Rh", "Ni", "Rh", "Rh", "Rh", "Rh", "Rh", "Rh", "Rh", "Rh", "Rh", "Rh", "Rh", "Rh", "Rh", "Rh", "Rh", "Rh", "Rh", "Rh", "Rh", "Rh", "Rh", "Rh", "Rh", "Rh", "Rh", "Rh", "Rh", "Rh", "Rh", "Rh", "Rh"], "cell": [[8.060381, 0.0, 0.0], [0.0, 8.060381, 0.0], [0.0, 0.0, 20.782022]], "positions": [[3.344997, 7.602562, 16.071061], [4.702941, 1.889326, 16.619114], [3.352628, 4.074467, 17.28936], [4.702941, 6.307616, 17.962906], [3.35809, 0.508968, 18.554837], [4.702941, 2.731304, 19.178128], [3.358503, 4.949178, 19.838173], [4.702941, 7.221956, 20.448465], [0.672751, 1.388768, 0.316386], [2.01702, 3.60456, 0.953856], [0.672751, 5.849932, 1.545063], [2.016827, 0.039241, 2.200764], [0.672751, 2.224934, 2.86807], [2.016311, 4.557652, 3.474153], [0.672751, 6.719434, 4.012952], [2.015789, 2.656598, 5.103468], [1.977033, 5.49548, 15.489277], [3.358209, 1.373263, 14.406858], [2.010997, 3.532419, 13.903245], [3.355137, 5.86199, 13.268155], [2.015629, 8.052466, 12.6], [3.358977, 2.249347, 11.949674], [2.017466, 4.486818, 11.352753], [3.359984, 6.710623, 10.714026], [2.015099, 0.87918, 10.073244], [3.359537, 3.151969, 9.458095], [2.016154, 5.374076, 8.805074], [3.359431, 7.594197, 8.17347], [2.015992, 1.786777, 7.585047], [3.359737, 4.031674, 6.922077], [2.016135, 6.213607, 6.237133], [3.359241, 0.503057, 5.675334], [6.060885, 7.602562, 16.071061], [7.390145, 1.885073, 16.621625], [6.053255, 4.074467, 17.28936], [7.399575, 6.320927, 17.967595], [6.047793, 0.508968, 18.554837], [7.391344, 2.729554, 19.183888], [6.04738, 4.949178, 19.838173], [7.390819, 7.223634, 20.451388], [3.360252, 1.387611, 0.312035], [4.702941, 3.608449, 0.943776], [3.35942, 5.850133, 1.545307], [4.702941, 0.039302, 2.198476], [3.360713, 2.224574, 2.871169], [4.702941, 4.556429, 3.471275], [3.359934, 6.71917, 4.012503], [4.702941, 2.656788, 5.103102], [4.702941, 5.460285, 15.490022], [6.047673, 1.373263, 14.406858], [4.702941, 3.538314, 13.88197], [6.050745, 5.86199, 13.268155], [4.702941, 8.052633, 12.599763], [6.046905, 2.249347, 11.949674], [4.702941, 4.490759, 11.352725], [6.045899, 6.710623, 10.714026], [4.702941, 0.878472, 10.071705], [6.046345, 3.151969, 9.458095], [4.702941, 5.374337, 8.804566], [6.046452, 7.594197, 8.17347], [4.702941, 1.786114, 7.583485], [6.046145, 4.031674, 6.922077], [4.702941, 6.214738, 6.237227], [6.046641, 0.503057, 5.675334], [0.672751, 7.631752, 16.143905], [2.015737, 1.885073, 16.621625], [0.672751, 4.080633, 17.302329], [2.006308, 6.320927, 17.967595], [0.672751, 0.50902, 18.557164], [2.014539, 2.729554, 19.183888], [0.672751, 4.946813, 19.840344], [2.015064, 7.223634, 20.451388], [6.045631, 1.387611, 0.312035], [7.388862, 3.60456, 0.953856], [6.046462, 5.850133, 1.545307], [7.389055, 0.039241, 2.200764], [6.045169, 2.224574, 2.871169], [7.389572, 4.557652, 3.474153], [6.045949, 6.71917, 4.012503], [7.390093, 2.656598, 5.103468], [7.428849, 5.49548, 15.489277], [0.672751, 1.329524, 14.438209], [7.394885, 3.532419, 13.903245], [0.672751, 5.855948, 13.24354], [7.390254, 8.052466, 12.6], [0.672751, 2.248015, 11.968363], [7.388417, 4.486818, 11.352753], [0.672751, 6.711754, 10.710909], [7.390784, 0.87918, 10.073244], [0.672751, 3.150206, 9.464455], [7.389729, 5.374076, 8.805074], [0.672751, 7.594145, 8.171827], [7.38989, 1.786777, 7.585047], [0.672751, 4.030244, 6.924605], [7.389748, 6.213607, 6.237133], [0.672751, 0.503407, 5.675024]]}, "relaxed_by_dft_angstrom": {"symbols": ["Rh", "Rh", "Rh", "Rh", "Rh", "Rh", "Rh", "Rh", "Rh", "Rh", "Rh", "Rh", "Rh", "Rh", "Rh", "Rh", "Rh", "Rh", "Rh", "Rh", "Rh", "Rh", "Rh", "Rh", "Rh", "Rh", "Rh", "Rh", "Rh", "Rh", "Rh", "Rh", "Rh", "Rh", "Rh", "Rh", "Rh", "Rh", "Rh", "Rh", "Rh", "Rh", "Rh", "Rh", "Rh", "Rh", "Rh", "Rh", "Rh", "Rh", "Rh", "Rh", "Rh", "Rh", "Rh", "Rh", "Rh", "Rh", "Rh", "Rh", "Rh", "Rh", "Rh", "Rh", "Ni", "Rh", "Rh", "Rh", "Rh", "Rh", "Rh", "Rh", "Rh", "Rh", "Rh", "Rh", "Rh", "Rh", "Rh", "Rh", "Rh", "Rh", "Rh", "Rh", "Rh", "Rh", "Rh", "Rh", "Rh", "Rh", "Rh", "Rh", "Rh", "Rh", "Rh", "Rh"], "cell": [[8.060381, 0.0, 0.0], [0.0, 8.060381, 0.0], [0.0, 0.0, 20.782022]], "positions": [[3.344708, 7.5984, 16.062256], [4.702941, 1.880958, 16.623388], [3.351801, 4.068415, 17.289209], [4.702941, 6.306343, 17.960291], [3.356187, 0.501065, 18.556789], [4.702941, 2.725612, 19.178063], [3.358659, 4.947891, 19.834114], [4.702941, 7.217588, 20.448998], [0.672751, 1.386206, 0.319416], [2.017268, 3.601878, 0.952567], [0.672751, 5.849286, 1.542734], [2.016646, 0.037416, 2.203516], [0.672751, 2.224169, 2.871114], [2.015707, 4.554024, 3.4658], [0.672751, 6.713451, 4.014008], [2.015889, 2.663157, 5.105786], [1.973312, 5.493818, 15.489592], [3.358465, 1.385731, 14.409199], [2.014776, 3.541224, 13.887935], [3.354894, 5.868237, 13.272383], [2.014577, 8.056861, 12.606745], [3.360046, 2.248148, 11.945614], [2.018095, 4.490935, 11.352049], [3.360113, 6.71535, 10.717763], [2.013802, 0.880416, 10.073552], [3.359746, 3.153837, 9.457425], [2.016013, 5.377991, 8.808], [3.359007, 7.597139, 8.173193], [2.015832, 1.787863, 7.585372], [3.359952, 4.036034, 6.923833], [2.015722, 6.217379, 6.240006], [3.359196, 0.506747, 5.669664], [6.061175, 7.5984, 16.062256], [7.391608, 1.867798, 16.629443], [6.054082, 4.068415, 17.289209], [7.399204, 6.320255, 17.964981], [6.049696, 0.501065, 18.556789], [7.390333, 2.725117, 19.185076], [6.047223, 4.947891, 19.834114], [7.390961, 7.219924, 20.451946], [3.360805, 1.383493, 0.314235], [4.702941, 3.605234, 0.942076], [3.35964, 5.848814, 1.544933], [4.702941, 0.038259, 2.201763], [3.360931, 2.2231, 2.874771], [4.702941, 4.551995, 3.465508], [3.359896, 6.712758, 4.01426], [4.702941, 2.662857, 5.106053], [4.702941, 5.455216, 15.490817], [6.047418, 1.385731, 14.409199], [4.702941, 3.54371, 13.872198], [6.050989, 5.868237, 13.272383], [4.702941, 8.056629, 12.602903], [6.045837, 2.248148, 11.945614], [4.702941, 4.494467, 11.3526], [6.04577, 6.71535, 10.717763], [4.702941, 0.87984, 10.070359], [6.046136, 3.153837, 9.457425], [4.702941, 5.37805, 8.807709], [6.046875, 7.597139, 8.173193], [4.702941, 1.78613, 7.582531], [6.045931, 4.036034, 6.923833], [4.702941, 6.219121, 6.240109], [6.046687, 0.506747, 5.669664], [0.672751, 7.629015, 16.133243], [2.014274, 1.867798, 16.629443], [0.672751, 4.070749, 17.298193], [2.006679, 6.320255, 17.964981], [0.672751, 0.502551, 18.561959], [2.01555, 2.725117, 19.185076], [0.672751, 4.943895, 19.836144], [2.014921, 7.219924, 20.451946], [6.045077, 1.383493, 0.314235], [7.388615, 3.601878, 0.952567], [6.046243, 5.848814, 1.544933], [7.389236, 0.037416, 2.203516], [6.044951, 2.2231, 2.874771], [7.390175, 4.554024, 3.4658], [6.045987, 6.712758, 4.01426], [7.389994, 2.663157, 5.105786], [7.432571, 5.493818, 15.489592], [0.672751, 1.341189, 14.445868], [7.391106, 3.541224, 13.887935], [0.672751, 5.86038, 13.245835], [7.391306, 8.056861, 12.606745], [0.672751, 2.250082, 11.972994], [7.387788, 4.490935, 11.352049], [0.672751, 6.716102, 10.714716], [7.392081, 0.880416, 10.073552], [0.672751, 3.152453, 9.464025], [7.389869, 5.377991, 8.808], [0.672751, 7.597286, 8.1728], [7.390051, 1.787863, 7.585372], [0.672751, 4.034785, 6.926229], [7.39016, 6.217379, 6.240006], [0.672751, 0.506999, 5.670476]]}}, {"cell": "clean Σ5(100) twist boundary", "k_mesh": [4, 4, 2], "energy_eV": -641516.1895458375, "stress_GPa": [[0.8023, 0.0, -0.0], [0.0, 0.8023, -0.0], [-0.0, -0.0, -0.1472]], "total_site_moment_bohr_magnetons": 0.0, "start_made_by": "relaxation in the learned potential PET-OMat", "start_angstrom": {"symbols": ["Rh", "Rh", "Rh", "Rh", "Rh", "Rh", "Rh", "Rh", "Rh", "Rh", "Rh", "Rh", "Rh", "Rh", "Rh", "Rh", "Rh", "Rh", "Rh", "Rh", "Rh", "Rh", "Rh", "Rh", "Rh", "Rh", "Rh", "Rh", "Rh", "Rh", "Rh", "Rh", "Rh", "Rh", "Rh", "Rh", "Rh", "Rh", "Rh", "Rh", "Rh", "Rh", "Rh", "Rh", "Rh", "Rh", "Rh", "Rh", "Rh", "Rh", "Rh", "Rh", "Rh", "Rh", "Rh", "Rh", "Rh", "Rh", "Rh", "Rh", "Rh", "Rh", "Rh", "Rh", "Rh", "Rh", "Rh", "Rh", "Rh", "Rh", "Rh", "Rh", "Rh", "Rh", "Rh", "Rh", "Rh", "Rh", "Rh", "Rh", "Rh", "Rh", "Rh", "Rh", "Rh", "Rh", "Rh", "Rh", "Rh", "Rh", "Rh", "Rh", "Rh", "Rh", "Rh", "Rh", "Rh", "Rh", "Rh", "Rh"], "cell": [[8.060381, -2.686794, 0.0], [2.686794, 8.060381, 0.0], [0.0, 0.0, 19.503282]], "positions": [[8.083359, 2.701958, 15.791338], [2.668111, 2.695696, 15.791338], [2.692072, 5.36479, 15.791338], [8.062528, -2.67476, 15.519738], [8.059397, 0.032864, 15.791338], [9.422802, 4.045449, 17.599945], [4.035563, 4.025347, 17.599945], [6.715907, 1.372307, 17.599945], [1.328668, 1.352205, 17.599945], [1.345544, 4.042224, 17.627482], [0.002148, 0.012033, 0.010569], [8.048191, 0.004111, 0.010569], [8.054606, 2.713164, 0.010569], [2.696864, 2.68449, 0.010569], [2.703279, 5.393543, 0.010569], [1.328668, 1.352205, 1.924476], [1.345544, 4.042224, 1.896938], [9.422802, 4.045449, 1.924476], [4.035563, 4.025347, 1.924476], [6.715907, 1.372307, 1.924476], [2.668111, 2.695696, 3.733082], [2.692072, 5.36479, 3.733082], [5.375735, 2.698827, 4.004682], [8.059397, 0.032864, 3.733082], [8.083359, 2.701958, 3.733082], [2.972624, 6.206444, 13.484723], [7.778846, -0.80879, 13.484723], [7.241705, 2.98251, 13.484723], [9.405925, 1.35543, 13.756323], [3.509765, 2.415144, 13.484723], [7.537876, 1.098317, 11.676117], [1.602657, 2.174174, 11.676117], [9.148812, 3.22348, 11.676117], [3.213594, 4.299337, 11.676117], [5.375735, 2.698827, 11.64858], [9.405925, 1.35543, 9.76221], [3.480039, 2.423431, 9.76221], [2.964337, 6.176718, 9.76221], [7.787133, -0.779064, 9.76221], [7.271431, 2.974223, 9.76221], [3.213594, 4.299337, 7.848304], [8.062528, -2.67476, 7.875841], [7.537876, 1.098317, 7.848304], [1.602657, 2.174174, 7.848304], [9.148812, 3.22348, 7.848304], [7.778846, -0.80879, 6.039697], [7.241705, 2.98251, 6.039697], [9.405925, 1.35543, 5.768097], [3.509765, 2.415144, 6.039697], [2.972624, 6.206444, 6.039697], [2.709772, 0.015165, 15.791338], [8.041698, 5.382489, 15.791338], [5.378866, -0.008797, 15.791338], [5.375735, 2.698827, 15.519738], [5.372603, 5.406451, 15.791338], [4.049214, 1.358655, 17.599945], [6.722357, -1.34824, 17.599945], [4.029113, 6.745894, 17.599945], [6.702255, 4.038999, 17.599945], [4.032338, -1.331364, 17.627482], [5.375735, 2.698827, 0.010569], [5.361397, 5.377698, 0.010569], [2.681018, 0.026371, 0.010569], [8.070451, 5.371283, 0.010569], [5.390072, 0.019956, 0.010569], [6.702255, 4.038999, 1.924476], [4.032338, -1.331364, 1.896938], [4.049214, 1.358655, 1.924476], [6.722357, -1.34824, 1.924476], [4.029113, 6.745894, 1.924476], [8.041698, 5.382489, 3.733082], [5.378866, -0.008797, 3.733082], [8.062528, -2.67476, 4.004682], [5.372603, 5.406451, 3.733082], [2.709772, 0.015165, 3.733082], [5.659418, 0.832857, 13.484723], [5.092052, 4.564797, 13.484723], [1.868117, 0.295716, 13.484723], [4.032338, -1.331364, 13.756323], [8.883352, 5.101938, 13.484723], [4.851082, 6.471904, 11.676117], [6.976245, 4.860968, 11.676117], [3.775225, 0.536686, 11.676117], [5.900388, -1.07425, 11.676117], [8.062528, -2.67476, 11.64858], [4.032338, -1.331364, 9.76221], [8.853626, 5.110225, 9.76221], [5.65113, 0.803131, 9.76221], [5.100339, 4.594523, 9.76221], [1.897844, 0.287429, 9.76221], [5.900388, -1.07425, 7.848304], [5.375735, 2.698827, 7.875841], [4.851082, 6.471904, 7.848304], [6.976245, 4.860968, 7.848304], [3.775225, 0.536686, 7.848304], [5.092052, 4.564797, 6.039697], [1.868117, 0.295716, 6.039697], [4.032338, -1.331364, 5.768097], [8.883352, 5.101938, 6.039697], [5.659418, 0.832857, 6.039697]]}, "relaxed_by_dft_angstrom": {"symbols": ["Rh", "Rh", "Rh", "Rh", "Rh", "Rh", "Rh", "Rh", "Rh", "Rh", "Rh", "Rh", "Rh", "Rh", "Rh", "Rh", "Rh", "Rh", "Rh", "Rh", "Rh", "Rh", "Rh", "Rh", "Rh", "Rh", "Rh", "Rh", "Rh", "Rh", "Rh", "Rh", "Rh", "Rh", "Rh", "Rh", "Rh", "Rh", "Rh", "Rh", "Rh", "Rh", "Rh", "Rh", "Rh", "Rh", "Rh", "Rh", "Rh", "Rh", "Rh", "Rh", "Rh", "Rh", "Rh", "Rh", "Rh", "Rh", "Rh", "Rh", "Rh", "Rh", "Rh", "Rh", "Rh", "Rh", "Rh", "Rh", "Rh", "Rh", "Rh", "Rh", "Rh", "Rh", "Rh", "Rh", "Rh", "Rh", "Rh", "Rh", "Rh", "Rh", "Rh", "Rh", "Rh", "Rh", "Rh", "Rh", "Rh", "Rh", "Rh", "Rh", "Rh", "Rh", "Rh", "Rh", "Rh", "Rh", "Rh", "Rh"], "cell": [[8.060381, -2.686794, 0.0], [2.686794, 8.060381, 0.0], [0.0, 0.0, 19.503282]], "positions": [[8.09272, 2.694908, 15.78222], [2.65875, 2.702746, 15.78222], [2.685023, 5.35543, 15.78222], [8.062528, -2.674761, 15.528626], [8.066447, 0.042224, 15.78222], [9.417969, 4.045945, 17.601695], [4.03606, 4.030181, 17.601695], [6.71541, 1.367473, 17.601695], [1.333501, 1.351709, 17.601695], [1.345544, 4.042224, 17.639641], [0.002147, 0.012033, 0.010569], [8.04953, 7.3e-05, 0.010569], [8.050569, 2.711825, 0.010569], [2.700901, 2.685829, 0.010569], [2.701939, 5.397581, 0.010569], [1.333501, 1.351709, 1.922726], [1.345544, 4.042224, 1.884779], [9.417969, 4.045945, 1.922726], [4.03606, 4.030181, 1.922726], [6.71541, 1.367473, 1.922726], [2.65875, 2.702746, 3.7422], [2.685023, 5.35543, 3.7422], [5.375735, 2.698827, 3.995795], [8.066447, 0.042224, 3.7422], [8.09272, 2.694908, 3.7422], [2.9726, 6.218163, 13.493841], [7.778869, -0.820509, 13.493841], [7.229986, 2.982486, 13.493841], [9.405925, 1.35543, 13.747436], [3.521483, 2.415168, 13.493841], [7.535373, 1.094152, 11.674367], [1.606822, 2.171672, 11.674367], [9.144648, 3.225982, 11.674367], [3.216097, 4.303502, 11.674367], [5.375735, 2.698827, 11.63642], [9.405925, 1.35543, 9.76221], [3.477612, 2.426925, 9.76221], [2.960843, 6.174292, 9.76221], [7.790626, -0.776638, 9.76221], [7.273857, 2.970729, 9.76221], [3.216097, 4.303502, 7.850054], [8.062528, -2.674761, 7.888], [7.535373, 1.094152, 7.850054], [1.606822, 2.171672, 7.850054], [9.144648, 3.225982, 7.850054], [7.778869, -0.820509, 6.030579], [7.229986, 2.982486, 6.030579], [9.405925, 1.35543, 5.776985], [3.521483, 2.415168, 6.030579], [2.9726, 6.218163, 6.030579], [2.719132, 0.008115, 15.78222], [8.032337, 5.389539, 15.78222], [5.371816, -0.018158, 15.78222], [5.375735, 2.698827, 15.528626], [5.379654, 5.415812, 15.78222], [4.044381, 1.359152, 17.601695], [6.722853, -1.343407, 17.601695], [4.028616, 6.741061, 17.601695], [6.707088, 4.038502, 17.601695], [4.032338, -1.331364, 17.639641], [5.375735, 2.698827, 0.010569], [5.362737, 5.373661, 0.010569], [2.676981, 0.025032, 0.010569], [8.074489, 5.372622, 0.010569], [5.388733, 0.023993, 0.010569], [6.707088, 4.038502, 1.922726], [4.032338, -1.331364, 1.884779], [4.044381, 1.359152, 1.922726], [6.722853, -1.343407, 1.922726], [4.028616, 6.741061, 1.922726], [8.032337, 5.389539, 3.7422], [5.371816, -0.018158, 3.7422], [8.062528, -2.674761, 3.995795], [5.379654, 5.415812, 3.7422], [2.719132, 0.008115, 3.7422], [5.659394, 0.844576, 13.493841], [5.092076, 4.553078, 13.493841], [1.856399, 0.295693, 13.493841], [4.032338, -1.331364, 13.747436], [8.895071, 5.101961, 13.493841], [4.84858, 6.46774, 11.674367], [6.98041, 4.858465, 11.674367], [3.77106, 0.539189, 11.674367], [5.90289, -1.070086, 11.674367], [8.062528, -2.674761, 11.63642], [4.032338, -1.331364, 9.76221], [8.8512, 5.113719, 9.76221], [5.647637, 0.800705, 9.76221], [5.103833, 4.596949, 9.76221], [1.90027, 0.283935, 9.76221], [5.90289, -1.070086, 7.850054], [5.375735, 2.698827, 7.888], [4.84858, 6.46774, 7.850054], [6.98041, 4.858465, 7.850054], [3.77106, 0.539189, 7.850054], [5.092076, 4.553078, 6.030579], [1.856399, 0.295693, 6.030579], [4.032338, -1.331364, 5.776985], [8.895071, 5.101961, 6.030579], [5.659394, 0.844576, 6.030579]]}}, {"cell": "Σ5(100) twist boundary with one Ni", "site": "in place of one Rh, 0.0 Å from site 1, with like sites only 2.46 Å apart, 10 neighbours at 2.42–2.75 Å and the next at 3.49", "energy_from_the_grain_eV": -0.158, "k_mesh": [4, 4, 2], "energy_eV": -640946.0759175345, "stress_GPa": [[1.3154, -0.0408, -0.1709], [-0.0408, 1.4081, -0.151], [-0.1709, -0.151, 0.4938]], "total_site_moment_bohr_magnetons": 0.0, "start_made_by": "relaxation in the learned potential PET-OMat", "start_angstrom": {"symbols": ["Rh", "Rh", "Rh", "Rh", "Rh", "Rh", "Rh", "Rh", "Rh", "Rh", "Rh", "Rh", "Rh", "Rh", "Rh", "Rh", "Rh", "Rh", "Rh", "Rh", "Rh", "Rh", "Rh", "Rh", "Rh", "Rh", "Rh", "Rh", "Rh", "Rh", "Rh", "Rh", "Rh", "Rh", "Rh", "Rh", "Rh", "Rh", "Rh", "Rh", "Rh", "Rh", "Rh", "Rh", "Rh", "Rh", "Rh", "Rh", "Rh", "Rh", "Rh", "Rh", "Rh", "Rh", "Rh", "Rh", "Rh", "Rh", "Rh", "Rh", "Rh", "Rh", "Rh", "Rh", "Rh", "Rh", "Rh", "Rh", "Rh", "Rh", "Rh", "Rh", "Rh", "Rh", "Ni", "Rh", "Rh", "Rh", "Rh", "Rh", "Rh", "Rh", "Rh", "Rh", "Rh", "Rh", "Rh", "Rh", "Rh", "Rh", "Rh", "Rh", "Rh", "Rh", "Rh", "Rh", "Rh", "Rh", "Rh", "Rh"], "cell": [[8.060381, -2.686794, 0.0], [2.686794, 8.060381, 0.0], [0.0, 0.0, 19.503282]], "positions": [[8.084877, 2.684157, 15.793292], [2.65203, 2.693833, 15.787058], [2.676247, 5.349468, 15.787324], [8.057722, -2.679096, 15.537196], [8.058934, 0.03482, 15.792044], [9.404867, 4.039104, 17.614377], [4.027343, 4.022429, 17.609297], [6.71242, 1.353648, 17.617093], [1.32674, 1.343626, 17.612087], [1.342001, 4.036016, 17.653438], [-0.010071, 0.000777, 0.021323], [8.043122, -0.015195, 0.027718], [8.041973, 2.702994, 0.024849], [2.692118, 2.673723, 0.023439], [2.691243, 5.384713, 0.024304], [1.330853, 1.323715, 1.942148], [1.340599, 4.022059, 1.898889], [9.411018, 4.036743, 1.935561], [4.024489, 4.013059, 1.944749], [6.701189, 1.358988, 1.931403], [2.635211, 2.64641, 3.769656], [2.675652, 5.328566, 3.751284], [5.368956, 2.709287, 3.994313], [8.044698, 0.031817, 3.741839], [8.084781, 2.682951, 3.744733], [2.980258, 6.230503, 13.501223], [7.786969, -0.807022, 13.494963], [7.239179, 2.998326, 13.499177], [9.409704, 1.364491, 13.753194], [3.529714, 2.432684, 13.496828], [7.542533, 1.109512, 11.675587], [1.615549, 2.18705, 11.676816], [9.154801, 3.241916, 11.676591], [3.225055, 4.318797, 11.676166], [5.386311, 2.71602, 11.637455], [9.417783, 1.371453, 9.761797], [3.488129, 2.442602, 9.763159], [2.972482, 6.193354, 9.762294], [7.801817, -0.760286, 9.761902], [7.287423, 2.988645, 9.762401], [3.227638, 4.323763, 7.852563], [8.086112, -2.655381, 7.878886], [7.545768, 1.109414, 7.849813], [1.620632, 2.183553, 7.844779], [9.158769, 3.243796, 7.849218], [7.789227, -0.809033, 6.03306], [7.239315, 3.002244, 6.032549], [9.410948, 1.368333, 5.786908], [3.541419, 2.440846, 6.039515], [2.988402, 6.238107, 6.021893], [2.712256, -0.001977, 15.792125], [8.025559, 5.379209, 15.787404], [5.364695, -0.024602, 15.788283], [5.371511, 2.693401, 15.5358], [5.371607, 5.406639, 15.792055], [4.036998, 1.349533, 17.611677], [6.714314, -1.351701, 17.608908], [4.018758, 6.732557, 17.612271], [6.695623, 4.023973, 17.614504], [4.023604, -1.343631, 17.65027], [5.363645, 2.689963, 0.023571], [5.350278, 5.363424, 0.024728], [2.666432, 0.014509, 0.022976], [8.063022, 5.365814, 0.026859], [5.378445, 0.014065, 0.022384], [6.692226, 4.034834, 1.938089], [4.012019, -1.329059, 1.897174], [4.025885, 1.341614, 1.93276], [6.709949, -1.352478, 1.935595], [4.021022, 6.733594, 1.937031], [8.02797, 5.38531, 3.755492], [5.34045, -0.020269, 3.752508], [8.086455, -2.694248, 3.983287], [5.37332, 5.442841, 3.7521], [2.726813, -0.01846, 3.714243], [5.666822, 0.858046, 13.501102], [5.101559, 4.566985, 13.494347], [1.86498, 0.311791, 13.500605], [4.038119, -1.322436, 13.753399], [8.903018, 5.118338, 13.49659], [4.857605, 6.483127, 11.677963], [6.991634, 4.874529, 11.674706], [3.78012, 0.555742, 11.677454], [5.911924, -1.055137, 11.675675], [8.073471, -2.659234, 11.639862], [4.042641, -1.311192, 9.761356], [8.867863, 5.131167, 9.758121], [5.656604, 0.818353, 9.763382], [5.114235, 4.617957, 9.761306], [1.911763, 0.299634, 9.762283], [5.91469, -1.051998, 7.849667], [5.389383, 2.716765, 7.891201], [4.862386, 6.497539, 7.836503], [6.992858, 4.879992, 7.851742], [3.777022, 0.556201, 7.84043], [5.107034, 4.574079, 6.037979], [1.872792, 0.329214, 5.965953], [4.020884, -1.301767, 5.763453], [8.906953, 5.11983, 6.035575], [5.66782, 0.859389, 6.027971]]}, "relaxed_by_dft_angstrom": {"symbols": ["Rh", "Rh", "Rh", "Rh", "Rh", "Rh", "Rh", "Rh", "Rh", "Rh", "Rh", "Rh", "Rh", "Rh", "Rh", "Rh", "Rh", "Rh", "Rh", "Rh", "Rh", "Rh", "Rh", "Rh", "Rh", "Rh", "Rh", "Rh", "Rh", "Rh", "Rh", "Rh", "Rh", "Rh", "Rh", "Rh", "Rh", "Rh", "Rh", "Rh", "Rh", "Rh", "Rh", "Rh", "Rh", "Rh", "Rh", "Rh", "Rh", "Rh", "Rh", "Rh", "Rh", "Rh", "Rh", "Rh", "Rh", "Rh", "Rh", "Rh", "Rh", "Rh", "Rh", "Rh", "Rh", "Rh", "Rh", "Rh", "Rh", "Rh", "Rh", "Rh", "Rh", "Rh", "Ni", "Rh", "Rh", "Rh", "Rh", "Rh", "Rh", "Rh", "Rh", "Rh", "Rh", "Rh", "Rh", "Rh", "Rh", "Rh", "Rh", "Rh", "Rh", "Rh", "Rh", "Rh", "Rh", "Rh", "Rh", "Rh"], "cell": [[8.060381, -2.686794, 0.0], [2.686794, 8.060381, 0.0], [0.0, 0.0, 19.503282]], "positions": [[8.080252, 2.681902, 15.795378], [2.650481, 2.691656, 15.786081], [2.672903, 5.34994, 15.786795], [8.056212, -2.678862, 15.540434], [8.05616, 0.033552, 15.792841], [9.401052, 4.036925, 17.61578], [4.024171, 4.020271, 17.607995], [6.709811, 1.353918, 17.618145], [1.323133, 1.343979, 17.613031], [1.339999, 4.036072, 17.65341], [-0.013284, -0.001031, 0.022808], [8.038228, -0.016097, 0.027843], [8.039348, 2.701994, 0.025753], [2.689457, 2.672404, 0.023083], [2.687814, 5.381548, 0.024301], [1.32847, 1.322335, 1.94011], [1.337568, 4.020327, 1.90189], [9.410052, 4.035635, 1.93551], [4.020071, 4.009723, 1.947883], [6.698794, 1.357743, 1.932888], [2.632044, 2.636228, 3.771389], [2.672718, 5.328416, 3.752365], [5.364616, 2.704978, 3.991534], [8.042454, 0.024587, 3.740453], [8.079242, 2.680267, 3.742657], [2.983444, 6.230421, 13.502624], [7.789187, -0.804355, 13.49459], [7.243943, 3.000303, 13.499043], [9.411853, 1.365946, 13.749702], [3.532008, 2.435847, 13.497007], [7.5457, 1.111814, 11.675469], [1.61747, 2.188513, 11.67614], [9.157641, 3.243617, 11.67635], [3.227735, 4.320137, 11.675024], [5.388977, 2.71826, 11.638115], [9.420315, 1.371846, 9.759995], [3.4899, 2.44368, 9.763189], [2.975286, 6.195855, 9.762101], [7.803775, -0.760508, 9.760642], [7.29057, 2.98968, 9.761383], [3.231773, 4.324988, 7.85486], [8.087628, -2.654028, 7.873786], [7.547455, 1.112757, 7.851034], [1.622411, 2.183422, 7.841759], [9.163249, 3.245911, 7.848597], [7.789241, -0.802182, 6.034277], [7.243643, 3.002796, 6.032463], [9.415201, 1.369459, 5.791388], [3.543312, 2.44409, 6.040782], [2.992578, 6.235602, 6.021581], [2.707634, -0.003712, 15.795814], [8.024084, 5.376571, 15.78608], [5.362929, -0.023927, 15.789593], [5.371642, 2.692963, 15.535448], [5.368839, 5.403551, 15.793184], [4.035421, 1.34785, 17.612779], [6.710771, -1.35347, 17.608978], [4.014755, 6.731075, 17.612736], [6.692244, 4.022443, 17.61581], [4.021084, -1.345562, 17.648934], [5.360633, 2.689356, 0.025718], [5.347321, 5.362361, 0.024858], [2.663801, 0.012877, 0.020656], [8.060151, 5.365534, 0.027151], [5.37461, 0.012811, 0.0235], [6.688356, 4.034926, 1.938564], [4.005904, -1.330732, 1.899873], [4.024914, 1.339377, 1.932369], [6.705121, -1.35419, 1.936642], [4.018933, 6.730472, 1.934954], [8.026693, 5.382513, 3.754967], [5.332688, -0.018796, 3.75264], [8.089027, -2.696374, 3.978973], [5.36853, 5.447881, 3.754639], [2.722847, -0.02145, 3.714], [5.669177, 0.858182, 13.502669], [5.105501, 4.570354, 13.493118], [1.870166, 0.314201, 13.501581], [4.04071, -1.32035, 13.750139], [8.905491, 5.119983, 13.497138], [4.860468, 6.484761, 11.678161], [6.994314, 4.876139, 11.673518], [3.782426, 0.55753, 11.677053], [5.914797, -1.0534, 11.675513], [8.076685, -2.65767, 11.642146], [4.04541, -1.31003, 9.760142], [8.870072, 5.132199, 9.758811], [5.659475, 0.819383, 9.763995], [5.117046, 4.620031, 9.76028], [1.913594, 0.300851, 9.761237], [5.917064, -1.05154, 7.849023], [5.390312, 2.718321, 7.891149], [4.865912, 6.500953, 7.834138], [6.995934, 4.880595, 7.85049], [3.781542, 0.557176, 7.841877], [5.111747, 4.574999, 6.039896], [1.880498, 0.332835, 5.960073], [4.027705, -1.300935, 5.764845], [8.911489, 5.121869, 6.033175], [5.669461, 0.860999, 6.027588]]}}, {"cell": "Σ5(100) twist boundary with one Ni", "site": "in place of one Rh, 0.0 Å from site 4, 12 neighbours at 2.66–2.67 Å and the next at 3.80", "energy_from_the_grain_eV": 0.004, "k_mesh": [4, 4, 2], "energy_eV": -640945.9151748113, "stress_GPa": [[1.3455, 0.0, -0.0], [0.0, 1.3455, -0.0], [-0.0, -0.0, 0.3899]], "total_site_moment_bohr_magnetons": 0.0, "start_made_by": "relaxation in the learned potential PET-OMat", "start_angstrom": {"symbols": ["Rh", "Rh", "Rh", "Rh", "Rh", "Rh", "Rh", "Rh", "Rh", "Rh", "Rh", "Rh", "Rh", "Rh", "Rh", "Rh", "Rh", "Rh", "Rh", "Rh", "Rh", "Rh", "Rh", "Rh", "Rh", "Rh", "Rh", "Rh", "Rh", "Rh", "Rh", "Rh", "Rh", "Rh", "Rh", "Rh", "Rh", "Rh", "Rh", "Rh", "Rh", "Rh", "Rh", "Rh", "Rh", "Rh", "Rh", "Rh", "Rh", "Rh", "Rh", "Rh", "Rh", "Rh", "Rh", "Rh", "Rh", "Rh", "Rh", "Rh", "Ni", "Rh", "Rh", "Rh", "Rh", "Rh", "Rh", "Rh", "Rh", "Rh", "Rh", "Rh", "Rh", "Rh", "Rh", "Rh", "Rh", "Rh", "Rh", "Rh", "Rh", "Rh", "Rh", "Rh", "Rh", "Rh", "Rh", "Rh", "Rh", "Rh", "Rh", "Rh", "Rh", "Rh", "Rh", "Rh", "Rh", "Rh", "Rh", "Rh"], "cell": [[8.060381, -2.686794, 0.0], [2.686794, 8.060381, 0.0], [0.0, 0.0, 19.503282]], "positions": [[8.095091, 2.697909, 15.791366], [2.657813, 2.706684, 15.791366], [2.695164, 5.352161, 15.795503], [8.063245, -2.671292, 15.534625], [8.05774, 0.052431, 15.795503], [9.418217, 4.04695, 17.608533], [4.042967, 4.024397, 17.620463], [6.709938, 1.380195, 17.620463], [1.334688, 1.357642, 17.608533], [1.346261, 4.045693, 17.647634], [0.002864, 0.015502, 0.015311], [8.056683, 0.006491, 0.015311], [8.032837, 2.722615, 0.015311], [2.720067, 2.681976, 0.015311], [2.69622, 5.398101, 0.015311], [1.334688, 1.357642, 1.925373], [1.346261, 4.045693, 1.886271], [9.418217, 4.04695, 1.925373], [4.042967, 4.024397, 1.913443], [6.709938, 1.380195, 1.913443], [2.657813, 2.706684, 3.742539], [2.695164, 5.352161, 3.738402], [5.376452, 2.702296, 3.989162], [8.05774, 0.052431, 3.738402], [8.095091, 2.697909, 3.742539], [2.970407, 6.220592, 13.504273], [7.782496, -0.816001, 13.504273], [7.229959, 2.986515, 13.502345], [9.406642, 1.358899, 13.752827], [3.522944, 2.418077, 13.502345], [7.5364, 1.097513, 11.681053], [1.607956, 2.174271, 11.681407], [9.144948, 3.230321, 11.681407], [3.216505, 4.307079, 11.681053], [5.376452, 2.702296, 11.642555], [9.406642, 1.358899, 9.766952], [3.478319, 2.429734, 9.766952], [2.961106, 6.178099, 9.766952], [7.791797, -0.773507, 9.766952], [7.274585, 2.974858, 9.766952], [3.216505, 4.307079, 7.852853], [8.063245, -2.671292, 7.88999], [7.5364, 1.097513, 7.852853], [1.607956, 2.174271, 7.852499], [9.144948, 3.230321, 7.852499], [7.782496, -0.816001, 6.029632], [7.229959, 2.986515, 6.031559], [9.406642, 1.358899, 5.781079], [3.522944, 2.418077, 6.031559], [2.970407, 6.220592, 6.029632], [2.726587, 0.021007, 15.795503], [8.026316, 5.383584, 15.795503], [5.372065, -0.016343, 15.791366], [5.376452, 2.702296, 15.544744], [5.38084, 5.420935, 15.791366], [4.054351, 1.368811, 17.620463], [6.721106, -1.339468, 17.608533], [4.031797, 6.74406, 17.608533], [6.698552, 4.035781, 17.620463], [4.033055, -1.327895, 17.647634], [5.376452, 2.702296, 0.015311], [5.356132, 5.358681, 0.015311], [2.680648, 0.022065, 0.015311], [8.072257, 5.382527, 0.015311], [5.396771, 0.045911, 0.015311], [6.698552, 4.035781, 1.913443], [4.033055, -1.327895, 1.886271], [4.054351, 1.368811, 1.913443], [6.721106, -1.339468, 1.925373], [4.031797, 6.74406, 1.925373], [8.026316, 5.383584, 3.738402], [5.372065, -0.016343, 3.742539], [8.063245, -2.671292, 3.99928], [5.38084, 5.420935, 3.742539], [2.726587, 0.021007, 3.738402], [5.660671, 0.848789, 13.502345], [5.092234, 4.555803, 13.502345], [1.858157, 0.296252, 13.504273], [4.033055, -1.327895, 13.752827], [8.894748, 5.10834, 13.504273], [4.848427, 6.470792, 11.681407], [6.981235, 4.862242, 11.681053], [3.771669, 0.542349, 11.681053], [5.904477, -1.0662, 11.681407], [8.063245, -2.671292, 11.643915], [4.033055, -1.327895, 9.766952], [8.852255, 5.117642, 9.766952], [5.649014, 0.804164, 9.766952], [5.103891, 4.600428, 9.766952], [1.900649, 0.286949, 9.766952], [5.904477, -1.0662, 7.852499], [5.376452, 2.702296, 7.89135], [4.848427, 6.470792, 7.852499], [6.981235, 4.862242, 7.852853], [3.771669, 0.542349, 7.852853], [5.092234, 4.555803, 6.031559], [1.858157, 0.296252, 6.029632], [4.033055, -1.327895, 5.781079], [8.894748, 5.10834, 6.029632], [5.660671, 0.848789, 6.031559]]}, "relaxed_by_dft_angstrom": {"symbols": ["Rh", "Rh", "Rh", "Rh", "Rh", "Rh", "Rh", "Rh", "Rh", "Rh", "Rh", "Rh", "Rh", "Rh", "Rh", "Rh", "Rh", "Rh", "Rh", "Rh", "Rh", "Rh", "Rh", "Rh", "Rh", "Rh", "Rh", "Rh", "Rh", "Rh", "Rh", "Rh", "Rh", "Rh", "Rh", "Rh", "Rh", "Rh", "Rh", "Rh", "Rh", "Rh", "Rh", "Rh", "Rh", "Rh", "Rh", "Rh", "Rh", "Rh", "Rh", "Rh", "Rh", "Rh", "Rh", "Rh", "Rh", "Rh", "Rh", "Rh", "Ni", "Rh", "Rh", "Rh", "Rh", "Rh", "Rh", "Rh", "Rh", "Rh", "Rh", "Rh", "Rh", "Rh", "Rh", "Rh", "Rh", "Rh", "Rh", "Rh", "Rh", "Rh", "Rh", "Rh", "Rh", "Rh", "Rh", "Rh", "Rh", "Rh", "Rh", "Rh", "Rh", "Rh", "Rh", "Rh", "Rh", "Rh", "Rh", "Rh"], "cell": [[8.060381, -2.686794, 0.0], [2.686794, 8.060381, 0.0], [0.0, 0.0, 19.503282]], "positions": [[8.095091, 2.697908, 15.791366], [2.657813, 2.706683, 15.791366], [2.695164, 5.352161, 15.795503], [8.063245, -2.671292, 15.534625], [8.05774, 0.052431, 15.795503], [9.418216, 4.04695, 17.608533], [4.042967, 4.024397, 17.620463], [6.709937, 1.380195, 17.620463], [1.334688, 1.357642, 17.608533], [1.346261, 4.045693, 17.647634], [0.002864, 0.015502, 0.015312], [8.056683, 0.006491, 0.015312], [8.032837, 2.722615, 0.015312], [2.720067, 2.681976, 0.015312], [2.696221, 5.398101, 0.015312], [1.334688, 1.357642, 1.925373], [1.346261, 4.045693, 1.886271], [9.418216, 4.04695, 1.925373], [4.042967, 4.024397, 1.913443], [6.709937, 1.380195, 1.913443], [2.657813, 2.706683, 3.742539], [2.695164, 5.352161, 3.738402], [5.376452, 2.702296, 3.989162], [8.05774, 0.052431, 3.738402], [8.095091, 2.697908, 3.742539], [2.970408, 6.220592, 13.504273], [7.782496, -0.816, 13.504273], [7.229959, 2.986515, 13.502346], [9.406642, 1.358899, 13.752827], [3.522945, 2.418077, 13.502346], [7.536399, 1.097513, 11.681053], [1.607956, 2.174271, 11.681407], [9.144948, 3.230321, 11.681407], [3.216505, 4.307079, 11.681053], [5.376452, 2.702296, 11.642555], [9.406642, 1.358899, 9.766953], [3.478319, 2.429734, 9.766953], [2.961106, 6.178099, 9.766953], [7.791798, -0.773507, 9.766953], [7.274584, 2.974858, 9.766953], [3.216505, 4.307079, 7.852853], [8.063245, -2.671292, 7.88999], [7.536399, 1.097513, 7.852853], [1.607956, 2.174271, 7.852499], [9.144948, 3.230321, 7.852499], [7.782496, -0.816, 6.029632], [7.229959, 2.986515, 6.03156], [9.406642, 1.358899, 5.781079], [3.522945, 2.418077, 6.03156], [2.970408, 6.220592, 6.029632], [2.726587, 0.021008, 15.795503], [8.026317, 5.383584, 15.795503], [5.372064, -0.016343, 15.791366], [5.376452, 2.702296, 15.544744], [5.380839, 5.420935, 15.791366], [4.054351, 1.368811, 17.620463], [6.721106, -1.339468, 17.608533], [4.031798, 6.74406, 17.608533], [6.698553, 4.035781, 17.620463], [4.033055, -1.327895, 17.647634], [5.376452, 2.702296, 0.015312], [5.356132, 5.358681, 0.015312], [2.680647, 0.022065, 0.015312], [8.072257, 5.382527, 0.015312], [5.396771, 0.045911, 0.015312], [6.698553, 4.035781, 1.913443], [4.033055, -1.327895, 1.886271], [4.054351, 1.368811, 1.913443], [6.721106, -1.339468, 1.925373], [4.031798, 6.74406, 1.925373], [8.026317, 5.383584, 3.738402], [5.372064, -0.016343, 3.742539], [8.063245, -2.671292, 3.99928], [5.380839, 5.420935, 3.742539], [2.726587, 0.021008, 3.738402], [5.660671, 0.848789, 13.502346], [5.092233, 4.555803, 13.502346], [1.858156, 0.296252, 13.504273], [4.033055, -1.327895, 13.752827], [8.894748, 5.10834, 13.504273], [4.848427, 6.470792, 11.681407], [6.981235, 4.862243, 11.681053], [3.771669, 0.542349, 11.681053], [5.904477, -1.0662, 11.681407], [8.063245, -2.671292, 11.643915], [4.033055, -1.327895, 9.766953], [8.852255, 5.117642, 9.766953], [5.649014, 0.804163, 9.766953], [5.10389, 4.600428, 9.766953], [1.900649, 0.28695, 9.766953], [5.904477, -1.0662, 7.852499], [5.376452, 2.702296, 7.89135], [4.848427, 6.470792, 7.852499], [6.981235, 4.862243, 7.852853], [3.771669, 0.542349, 7.852853], [5.092233, 4.555803, 6.03156], [1.858156, 0.296252, 6.029632], [4.033055, -1.327895, 5.781079], [8.894748, 5.10834, 6.029632], [5.660671, 0.848789, 6.03156]]}}, {"cell": "Σ5(100) twist boundary with one Ni", "site": "in place of one Rh, 0.0 Å from site 2, 12 neighbours at 2.70–2.80 Å and the next at 3.79", "energy_from_the_grain_eV": 0.071, "k_mesh": [4, 4, 2], "energy_eV": -640945.8497821668, "stress_GPa": [[1.1522, 0.0, -0.0], [0.0, 1.1522, -0.0], [-0.0, -0.0, 0.2474]], "total_site_moment_bohr_magnetons": 0.0, "start_made_by": "relaxation in the learned potential PET-OMat", "start_angstrom": {"symbols": ["Rh", "Rh", "Rh", "Rh", "Rh", "Rh", "Rh", "Rh", "Rh", "Rh", "Rh", "Rh", "Rh", "Rh", "Rh", "Rh", "Rh", "Rh", "Rh", "Rh", "Rh", "Rh", "Rh", "Rh", "Rh", "Rh", "Rh", "Rh", "Rh", "Rh", "Rh", "Rh", "Rh", "Rh", "Rh", "Rh", "Rh", "Rh", "Rh", "Rh", "Rh", "Rh", "Rh", "Rh", "Rh", "Rh", "Rh", "Rh", "Rh", "Rh", "Rh", "Rh", "Rh", "Rh", "Rh", "Rh", "Rh", "Rh", "Rh", "Rh", "Rh", "Rh", "Rh", "Rh", "Rh", "Rh", "Rh", "Rh", "Rh", "Rh", "Rh", "Rh", "Rh", "Rh", "Rh", "Rh", "Rh", "Rh", "Rh", "Rh", "Rh", "Rh", "Rh", "Rh", "Rh", "Rh", "Rh", "Rh", "Rh", "Rh", "Rh", "Rh", "Rh", "Rh", "Rh", "Rh", "Rh", "Ni", "Rh", "Rh"], "cell": [[8.060381, -2.686794, 0.0], [2.686794, 8.060381, 0.0], [0.0, 0.0, 19.503282]], "positions": [[8.093128, 2.697852, 15.787623], [2.659776, 2.70674, 15.787623], [2.685215, 5.359207, 15.787623], [8.063246, -2.671292, 15.533359], [8.067689, 0.045385, 15.787623], [9.417755, 4.049022, 17.609039], [4.036385, 4.034581, 17.609039], [6.71652, 1.37001, 17.609039], [1.33515, 1.35557, 17.609039], [1.346262, 4.045693, 17.64763], [0.002865, 0.015502, 0.017049], [8.05303, 0.000401, 0.021707], [8.048146, 2.712511, 0.021707], [2.704758, 2.69208, 0.021707], [2.699873, 5.40419, 0.021707], [1.33842, 1.353193, 1.932982], [1.346262, 4.045693, 1.89344], [9.414486, 4.051399, 1.932982], [4.038763, 4.037851, 1.932982], [6.714142, 1.366741, 1.932982], [2.662908, 2.709308, 3.750125], [2.682647, 5.362339, 3.750125], [5.376452, 2.702296, 4.000095], [8.070257, 0.042252, 3.750125], [8.089996, 2.695284, 3.750125], [2.973419, 6.220265, 13.496816], [7.779485, -0.815673, 13.496816], [7.232071, 2.986057, 13.496816], [9.406643, 1.358899, 13.751375], [3.520832, 2.418535, 13.496816], [7.535464, 1.101291, 11.674878], [1.603869, 2.174514, 11.674878], [9.149035, 3.230077, 11.674878], [3.217441, 4.3033, 11.674878], [5.376452, 2.702296, 11.639896], [9.406643, 1.358899, 9.764738], [3.479418, 2.428753, 9.762216], [2.963201, 6.17885, 9.762216], [7.789702, -0.774258, 9.762216], [7.273486, 2.975839, 9.762216], [3.21894, 4.308736, 7.852915], [8.063246, -2.671292, 7.887768], [7.533965, 1.095856, 7.852915], [1.609305, 2.173015, 7.852915], [9.143599, 3.231577, 7.852915], [7.785935, -0.823161, 6.036537], [7.224583, 2.979606, 6.036537], [9.406643, 1.358899, 5.783447], [3.528321, 2.424986, 6.036537], [2.966968, 6.227753, 6.036537], [2.719467, 0.012073, 15.786963], [8.033436, 5.392519, 15.786963], [5.373023, -0.014307, 15.786963], [5.376452, 2.702296, 15.533359], [5.379883, 5.418898, 15.786963], [4.045045, 1.363021, 17.608512], [6.72397, -1.339885, 17.608512], [4.028933, 6.744476, 17.608512], [6.707858, 4.041571, 17.608512], [4.033055, -1.327895, 17.645259], [5.376452, 2.702296, 0.017049], [5.362954, 5.37794, 0.01821], [2.678509, 0.029, 0.01821], [8.074396, 5.375592, 0.01821], [5.38995, 0.026651, 0.01821], [6.706726, 4.042437, 1.934123], [4.033055, -1.327895, 1.895754], [4.046177, 1.362154, 1.934123], [6.723103, -1.341017, 1.934123], [4.0298, 6.745609, 1.934123], [8.027023, 5.399785, 3.755307], [5.365756, -0.020719, 3.755307], [8.063246, -2.671292, 4.000095], [5.387149, 5.425311, 3.755307], [2.72588, 0.004807, 3.755307], [5.659647, 0.848462, 13.49672], [5.093258, 4.556129, 13.49672], [1.856699, 0.298697, 13.49672], [4.033055, -1.327895, 13.751011], [8.896206, 5.105894, 13.49672], [4.849214, 6.470252, 11.675825], [6.982083, 4.86185, 11.675825], [3.770821, 0.542742, 11.675825], [5.90369, -1.06566, 11.675825], [8.063246, -2.671292, 11.639896], [4.033055, -1.327895, 9.761661], [8.852148, 5.117449, 9.763103], [5.648093, 0.804406, 9.763103], [5.104812, 4.600186, 9.763103], [1.900756, 0.287142, 9.763103], [5.896489, -1.069185, 7.844831], [5.376452, 2.702296, 7.887768], [4.856415, 6.473776, 7.844831], [6.978559, 4.869051, 7.844831], [3.774345, 0.53554, 7.844831], [5.099311, 4.57651, 6.029465], [1.87708, 0.292644, 6.029465], [4.033055, -1.327895, 5.776609], [8.875825, 5.111947, 6.029465], [5.653594, 0.828081, 6.029465]]}, "relaxed_by_dft_angstrom": {"symbols": ["Rh", "Rh", "Rh", "Rh", "Rh", "Rh", "Rh", "Rh", "Rh", "Rh", "Rh", "Rh", "Rh", "Rh", "Rh", "Rh", "Rh", "Rh", "Rh", "Rh", "Rh", "Rh", "Rh", "Rh", "Rh", "Rh", "Rh", "Rh", "Rh", "Rh", "Rh", "Rh", "Rh", "Rh", "Rh", "Rh", "Rh", "Rh", "Rh", "Rh", "Rh", "Rh", "Rh", "Rh", "Rh", "Rh", "Rh", "Rh", "Rh", "Rh", "Rh", "Rh", "Rh", "Rh", "Rh", "Rh", "Rh", "Rh", "Rh", "Rh", "Rh", "Rh", "Rh", "Rh", "Rh", "Rh", "Rh", "Rh", "Rh", "Rh", "Rh", "Rh", "Rh", "Rh", "Rh", "Rh", "Rh", "Rh", "Rh", "Rh", "Rh", "Rh", "Rh", "Rh", "Rh", "Rh", "Rh", "Rh", "Rh", "Rh", "Rh", "Rh", "Rh", "Rh", "Rh", "Rh", "Rh", "Ni", "Rh", "Rh"], "cell": [[8.060381, -2.686794, 0.0], [2.686794, 8.060381, 0.0], [0.0, 0.0, 19.503282]], "positions": [[8.092264, 2.698525, 15.788183], [2.66064, 2.706066, 15.788183], [2.685888, 5.360071, 15.788183], [8.063246, -2.671292, 15.536305], [8.067016, 0.04452, 15.788183], [9.417648, 4.049017, 17.608345], [4.036379, 4.034687, 17.608345], [6.716525, 1.369905, 17.608345], [1.335256, 1.355575, 17.608345], [1.346262, 4.045693, 17.646948], [0.002865, 0.015502, 0.018172], [8.052654, 0.001927, 0.021918], [8.049671, 2.712887, 0.021918], [2.703233, 2.691704, 0.021918], [2.70025, 5.402664, 0.021918], [1.33885, 1.352598, 1.934229], [1.346262, 4.045693, 1.896412], [9.414054, 4.051994, 1.934229], [4.039357, 4.038281, 1.934229], [6.713547, 1.366311, 1.934229], [2.665182, 2.709142, 3.749737], [2.682812, 5.364614, 3.749737], [5.376452, 2.702296, 3.99514], [8.070092, 0.039978, 3.749737], [8.087722, 2.695449, 3.749737], [2.972868, 6.218931, 13.497269], [7.780036, -0.81434, 13.497269], [7.233404, 2.985505, 13.497269], [9.406643, 1.358899, 13.748142], [3.5195, 2.419086, 13.497269], [7.536085, 1.101866, 11.674336], [1.603294, 2.175135, 11.674336], [9.14961, 3.229456, 11.674336], [3.216819, 4.302726, 11.674336], [5.376452, 2.702296, 11.640688], [9.406643, 1.358899, 9.763358], [3.480117, 2.430011, 9.761236], [2.961944, 6.179548, 9.761236], [7.790961, -0.774956, 9.761236], [7.272787, 2.974581, 9.761236], [3.220369, 4.307486, 7.851376], [8.063246, -2.671292, 7.885528], [7.532535, 1.097106, 7.851376], [1.608055, 2.171585, 7.851376], [9.144849, 3.233006, 7.851376], [7.782237, -0.822928, 6.035863], [7.224816, 2.983304, 6.035863], [9.406643, 1.358899, 5.792596], [3.528089, 2.421287, 6.035863], [2.970667, 6.22752, 6.035863], [2.718556, 0.012221, 15.787133], [8.034348, 5.39237, 15.787133], [5.373171, -0.013396, 15.787133], [5.376452, 2.702296, 15.536305], [5.379733, 5.417987, 15.787133], [4.045619, 1.363013, 17.608794], [6.723962, -1.340458, 17.608794], [4.028942, 6.74505, 17.608794], [6.707285, 4.041579, 17.608794], [4.033055, -1.327895, 17.644708], [5.376452, 2.702296, 0.018172], [5.362193, 5.37787, 0.017555], [2.678439, 0.029762, 0.017555], [8.074466, 5.37483, 0.017555], [5.390712, 0.026722, 0.017555], [6.706047, 4.044359, 1.933012], [4.033055, -1.327895, 1.893525], [4.046857, 1.360233, 1.933012], [6.721182, -1.341697, 1.933012], [4.031722, 6.746288, 1.933012], [8.02722, 5.398674, 3.759914], [5.366868, -0.020524, 3.759914], [8.063246, -2.671292, 3.99514], [5.386037, 5.425115, 3.759914], [2.725684, 0.005918, 3.759914], [5.659448, 0.848123, 13.496603], [5.093456, 4.556469, 13.496603], [1.857038, 0.298499, 13.496603], [4.033055, -1.327895, 13.745547], [8.895867, 5.106093, 13.496603], [4.84842, 6.469716, 11.675048], [6.98262, 4.861057, 11.675048], [3.770285, 0.543534, 11.675048], [5.904484, -1.065124, 11.675048], [8.063246, -2.671292, 11.640688], [4.033055, -1.327895, 9.763731], [8.851942, 5.117288, 9.762406], [5.648254, 0.804198, 9.762406], [5.104651, 4.600393, 9.762406], [1.900962, 0.287304, 9.762406], [5.89543, -1.072134, 7.845815], [5.376452, 2.702296, 7.885528], [4.857474, 6.476726, 7.845815], [6.975609, 4.870111, 7.845815], [3.777295, 0.53448, 7.845815], [5.100909, 4.580967, 6.030996], [1.881536, 0.291045, 6.030996], [4.033055, -1.327895, 5.773142], [8.871369, 5.113546, 6.030996], [5.651995, 0.823625, 6.030996]]}}], "run_times": ["r²SCAN equation of state in the DFT code (1 atoms): 7 s on 16 vCPUs (AMD EPYC).", "vibrations with the learned potential PET-OMat (108 atoms): 112 s on 16 vCPUs (AMD EPYC).", "search for sites, and vibrations, with the learned potential PET-OMat, 4 runs (88 to 108 atoms): 80 to 335 s each on 16 vCPUs (AMD EPYC, Intel Xeon).", "r²SCAN relaxation, 15 runs (88 to 108 atoms): 40 to 1,243 s each on 16 vCPUs (AMD EPYC, Intel Xeon).", "search for the boundary's structure with the learned potential PET-OMat, 3 runs (88 to 100 atoms): 59 to 96 s each on 16 vCPUs (AMD EPYC)."]}